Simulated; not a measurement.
{"series": "N atoms in place of O in amorphous In–Zn oxide (In:Zn = 1:5)", "what_changes": "the site, named by the metals about the O that was taken out", "about": "These values are gathered from the members' own records, and the series may have further members that aren't given here. A pair of members is compared in the methods that have both. The methods disagree on it if two put it in opposite orders, each by more than any stated margin, and it's otherwise too close to tell if one is within that margin. Signs are counted likewise. A percentage is null where the mean size is within the margin. Agreement between methods doesn't show that they're right.", "quantities": [{"quantity": "the level (+1/−1) from the conduction edge, in eV", "methods_and_checks": ["Plane-wave PAW DFT in our DFT code, in periodic amorphous cells of about 72 metal atoms that a learned potential quenched and r²SCAN relaxed. r²SCAN found the structures, and the hybrids are single points there. DD-PBE0 has 1/ε∞ of exact exchange, and HISS is a double range-separated hybrid. Each site is an O that was chosen at random, apart from its cell's others. \"HSE06, relaxed\" is no single point, but has each structure converged again in HSE06. At each charge DFT relaxed starting structures about the site. Where a first round of those gave a form of the wanted sort, with an even number of electrons, a learned potential proposed more. The lowest form of that sort was taken, which needn't be the lowest in the cell. Where hops were searched, it then settled, step by step, into any lower minimum that it reaches with its charge kept, either over less than 0.2 eV or, if that minimum is no hop away, by a way no higher than its lowest hop. The film wasn't annealed about it. At −1 it's the ion N³⁻ at the chosen O's site, or within 2.5 Å of it. At 0 that N has one hole, and at +1 it's bonded to a neighbouring O, wherever the two then lie. A lone N with two holes, or one that is bonded to several O, wasn't searched. A single hole counts as trapped if two atoms have at least 0.45 of its spin in r²SCAN, by Hirshfeld's moments. r²SCAN tends to spread a hole, and to distort the film too little about it. It may find none where a hybrid would, and the hybrids' single points may bind one too weakly. That, or a missed form, would make the correlation energy U too low. A formation energy has the Fermi level at the same method's conduction edge, counts N from ½N₂ and O from ½O₂ at rest, and has Kumagai and Oba's correction for a charge's images. A level (q/q′) is the Fermi level at which those charges' lowest forms tie. Unless they say otherwise, levels are counted from the same method's conduction edge in the perfect cell, with its atoms at rest, so a positive one is in the band. The valence edge is that cell's highest filled level, and a level under it means that the holes would rather be in the band. Two charges' forms may lie at different places, and what is calculated from both then includes the energy of that move. A site that has no such form, as one that traps nothing, has no value. At 30 sites of ten such defects in three compositions, r²SCAN's search was repeated with up to twice the starts and other random shakes. Of their 55 forms, 51 kept their energy within 0.05 eV. The other four differed by 0.3 to 0.5 eV (20 to 35% of r²SCAN's mean gap), two each way, so a search can miss a lower form. In cells four times as large, relaxed again in r²SCAN at the lower cutoff and with no new search, 55 formation energies moved by 0.13 eV, and 39 levels by 0.12 (root mean squares; both about 9% of that gap). Those of charged added O, of two holes and of two trapped electrons moved by up to 0.5. At the same structures, 16 r²SCAN levels differed in VASP by 0.04 eV, and 47 formation energies by 0.08 (root mean squares; 3 and 6% of that gap). From each method's conduction edge, 27 two-electron levels of added O, and of N, F or Cl in an O's place, lay on average 0.60 eV higher in r²SCAN than in the RPA with G₀W₀'s edge, and 0.42 higher in HSE06 (20 and 14% of G₀W₀'s gap). DD-PBE0's and HISS's differed from the RPA's by 2 and 4% of it (root mean squares). No energy or level of this defect in an amorphous film was compared with a measurement, so those and their trends with composition are unchecked. In crystals, the enthalpies of making Zn₃N₂, GaN and InN from their metals' oxides and N₂, with O₂ given off, were compared with measured ones, at 298 K and with r²SCAN's harmonic modes. HSE06's were 8% too low (0.39 eV for each N; a root mean square), which misses our bar of 0.2 eV, DD-PBE0's 8%, r²SCAN's 6% and HISS's 3%. HSE06's changes between metals were off by 22% of the measured changes, within our bar of 50%. In crystalline ZnO, the (0/−1) level's depth under the conduction edge was compared with a measured optical threshold. HSE06's was 45% too shallow (0.95 eV), which misses our bar of 0.3 eV, r²SCAN's 72%, DD-PBE0's 30% and HISS's 27%, though a threshold can overstate a level's depth. There HSE06 puts most of the neutral form's hole on N, as is observed. The level's change between oxides is unchecked. HSE06's gap of amorphous InGaZnO₄ is 21% under measured ones, and DD-PBE0's and HISS's are 8 to 9% over."], "members": [{"member": "cell 1, site 131 (InZn3)", "r²SCAN": -0.69, "HSE06": -0.87, "DD-PBE0": -1.19, "HISS": -1.3, "HSE06, relaxed": -0.89}, {"member": "cell 1, site 141 (In2Zn2)", "note": "Its defect led to a lower form of the cell.", "r²SCAN": -0.43, "HSE06": -0.61, "DD-PBE0": -0.93, "HISS": -0.97, "HSE06, relaxed": -0.63}, {"member": "cell 2, site 143 (InZn3)", "note": "One of its forms is shallow in r²SCAN.", "r²SCAN": -0.54, "HSE06": -0.75, "DD-PBE0": -1.06, "HISS": -1.15, "HSE06, relaxed": -0.76}, {"member": "cell 2, site 94 (Zn4)", "note": "One of its forms is shallow in r²SCAN.", "r²SCAN": -0.14, "HSE06": -0.25, "DD-PBE0": -0.56, "HISS": -0.54, "HSE06, relaxed": -0.27}, {"member": "cell 3, site 128 (In2Zn2)", "r²SCAN": -0.56, "HSE06": -0.71, "DD-PBE0": -1.03, "HISS": -1.04, "HSE06, relaxed": -0.73}, {"member": "cell 3, site 145 (InZn3)", "r²SCAN": -0.36, "HSE06": -0.54, "DD-PBE0": -0.85, "HISS": -0.94, "HSE06, relaxed": -0.55}, {"member": "cell 4, site 113 (Zn4)", "note": "Its charges' forms lie 2.1 Å apart. One of its forms is shallow in r²SCAN.", "r²SCAN": -0.44, "HSE06": -0.63, "DD-PBE0": -0.94, "HISS": -0.96, "HSE06, relaxed": -0.66}, {"member": "cell 4, site 115 (Zn4)", "r²SCAN": -0.43, "HSE06": -0.61, "DD-PBE0": -0.93, "HISS": -1.09, "HSE06, relaxed": -0.62}, {"member": "cell 5, site 147 (In2Zn2)", "r²SCAN": -0.21, "HSE06": -0.37, "DD-PBE0": -0.69, "HISS": -0.76, "HSE06, relaxed": -0.39}, {"member": "cell 5, site 98 (Zn4)", "r²SCAN": -0.59, "HSE06": -0.8, "DD-PBE0": -1.12, "HISS": -1.24, "HSE06, relaxed": -0.82}, {"member": "cell 6, site 120 (Zn4)", "r²SCAN": -0.32, "HSE06": -0.54, "DD-PBE0": -0.85, "HISS": -0.9, "HSE06, relaxed": -0.55}, {"member": "cell 6, site 72 (In2Zn)", "r²SCAN": -0.14, "HSE06": -0.3, "DD-PBE0": -0.61, "HISS": -0.64, "HSE06, relaxed": -0.32}], "agreement": {"margin": 0.05, "all methods": {"on_each_member's_sign": {"agree": 12, "disagree": 0}, "on_each_pair's_order": {"agree": 55, "disagree": 0, "too_close_to_tell": 11}}, "HSE06 against r²SCAN": {"on_each_member's_sign": {"agree": 12, "disagree": 0}, "on_each_pair's_order": {"agree": 58, "disagree": 0, "too_close_to_tell": 8}, "mean_difference": -0.177, "mean_absolute_difference_as_percent_of_the_mean_size": 43.9, "mean_absolute_difference_in_changes_between_members_as_percent_of_their_mean_size": 16.2}, "DD-PBE0 against r²SCAN": {"on_each_member's_sign": {"agree": 12, "disagree": 0}, "on_each_pair's_order": {"agree": 58, "disagree": 0, "too_close_to_tell": 8}, "mean_difference": -0.492, "mean_absolute_difference_as_percent_of_the_mean_size": 121.9, "mean_absolute_difference_in_changes_between_members_as_percent_of_their_mean_size": 16.1}, "HISS against r²SCAN": {"on_each_member's_sign": {"agree": 12, "disagree": 0}, "on_each_pair's_order": {"agree": 55, "disagree": 0, "too_close_to_tell": 11}, "mean_difference": -0.557, "mean_absolute_difference_as_percent_of_the_mean_size": 137.7, "mean_absolute_difference_in_changes_between_members_as_percent_of_their_mean_size": 41.5}, "HSE06, relaxed against r²SCAN": {"on_each_member's_sign": {"agree": 12, "disagree": 0}, "on_each_pair's_order": {"agree": 58, "disagree": 0, "too_close_to_tell": 8}, "mean_difference": -0.195, "mean_absolute_difference_as_percent_of_the_mean_size": 48.2, "mean_absolute_difference_in_changes_between_members_as_percent_of_their_mean_size": 15.6}}}, {"quantity": "the level (+1/0) from the conduction edge, in eV", "methods_and_checks": ["Plane-wave PAW DFT in our DFT code, in periodic amorphous cells of about 72 metal atoms that a learned potential quenched and r²SCAN relaxed. r²SCAN found the structures, and the hybrids are single points there. DD-PBE0 has 1/ε∞ of exact exchange, and HISS is a double range-separated hybrid. Each site is an O that was chosen at random, apart from its cell's others. \"HSE06, relaxed\" is no single point, but has each structure converged again in HSE06. At each charge DFT relaxed starting structures about the site. Where a first round of those gave a form of the wanted sort, with an even number of electrons, a learned potential proposed more. The lowest form of that sort was taken, which needn't be the lowest in the cell. Where hops were searched, it then settled, step by step, into any lower minimum that it reaches with its charge kept, either over less than 0.2 eV or, if that minimum is no hop away, by a way no higher than its lowest hop. The film wasn't annealed about it. At −1 it's the ion N³⁻ at the chosen O's site, or within 2.5 Å of it. At 0 that N has one hole, and at +1 it's bonded to a neighbouring O, wherever the two then lie. A lone N with two holes, or one that is bonded to several O, wasn't searched. A single hole counts as trapped if two atoms have at least 0.45 of its spin in r²SCAN, by Hirshfeld's moments. r²SCAN tends to spread a hole, and to distort the film too little about it. It may find none where a hybrid would, and the hybrids' single points may bind one too weakly. That, or a missed form, would make the correlation energy U too low. A formation energy has the Fermi level at the same method's conduction edge, counts N from ½N₂ and O from ½O₂ at rest, and has Kumagai and Oba's correction for a charge's images. A level (q/q′) is the Fermi level at which those charges' lowest forms tie. Unless they say otherwise, levels are counted from the same method's conduction edge in the perfect cell, with its atoms at rest, so a positive one is in the band. The valence edge is that cell's highest filled level, and a level under it means that the holes would rather be in the band. Two charges' forms may lie at different places, and what is calculated from both then includes the energy of that move. A site that has no such form, as one that traps nothing, has no value. At 30 sites of ten such defects in three compositions, r²SCAN's search was repeated with up to twice the starts and other random shakes. Of their 55 forms, 51 kept their energy within 0.05 eV. The other four differed by 0.3 to 0.5 eV (20 to 35% of r²SCAN's mean gap), two each way, so a search can miss a lower form. In cells four times as large, relaxed again in r²SCAN at the lower cutoff and with no new search, 55 formation energies moved by 0.13 eV, and 39 levels by 0.12 (root mean squares; both about 9% of that gap). Those of charged added O, of two holes and of two trapped electrons moved by up to 0.5. At the same structures, 16 r²SCAN levels differed in VASP by 0.04 eV, and 47 formation energies by 0.08 (root mean squares; 3 and 6% of that gap). From each method's conduction edge, 27 two-electron levels of added O, and of N, F or Cl in an O's place, lay on average 0.60 eV higher in r²SCAN than in the RPA with G₀W₀'s edge, and 0.42 higher in HSE06 (20 and 14% of G₀W₀'s gap). DD-PBE0's and HISS's differed from the RPA's by 2 and 4% of it (root mean squares). No energy or level of this defect in an amorphous film was compared with a measurement, so those and their trends with composition are unchecked. In crystals, the enthalpies of making Zn₃N₂, GaN and InN from their metals' oxides and N₂, with O₂ given off, were compared with measured ones, at 298 K and with r²SCAN's harmonic modes. HSE06's were 8% too low (0.39 eV for each N; a root mean square), which misses our bar of 0.2 eV, DD-PBE0's 8%, r²SCAN's 6% and HISS's 3%. HSE06's changes between metals were off by 22% of the measured changes, within our bar of 50%. In crystalline ZnO, the (0/−1) level's depth under the conduction edge was compared with a measured optical threshold. HSE06's was 45% too shallow (0.95 eV), which misses our bar of 0.3 eV, r²SCAN's 72%, DD-PBE0's 30% and HISS's 27%, though a threshold can overstate a level's depth. There HSE06 puts most of the neutral form's hole on N, as is observed. The level's change between oxides is unchecked. HSE06's gap of amorphous InGaZnO₄ is 21% under measured ones, and DD-PBE0's and HISS's are 8 to 9% over."], "members": [{"member": "cell 1, site 131 (InZn3)", "r²SCAN": -1.0, "HSE06": -0.86, "DD-PBE0": -1.17, "HISS": -1.26}, {"member": "cell 1, site 141 (In2Zn2)", "note": "Its defect led to a lower form of the cell.", "r²SCAN": -0.43, "HSE06": -0.37, "DD-PBE0": -0.69, "HISS": -0.77, "HSE06, relaxed": -0.39}, {"member": "cell 2, site 143 (InZn3)", "r²SCAN": -0.87, "HSE06": -0.93, "DD-PBE0": -1.25, "HISS": -1.42, "HSE06, relaxed": -0.93}, {"member": "cell 2, site 94 (Zn4)", "note": "One of its forms is shallow in r²SCAN.", "r²SCAN": -0.17, "HSE06": -0.04, "DD-PBE0": -0.35, "HISS": -0.34, "HSE06, relaxed": -0.06}, {"member": "cell 3, site 128 (In2Zn2)", "r²SCAN": -0.75, "HSE06": -0.68, "DD-PBE0": -0.99, "HISS": -1.0, "HSE06, relaxed": -0.69}, {"member": "cell 3, site 145 (InZn3)", "r²SCAN": -0.35, "HSE06": -0.26, "DD-PBE0": -0.58, "HISS": -0.74, "HSE06, relaxed": -0.3}, {"member": "cell 4, site 113 (Zn4)", "r²SCAN": -0.67, "HSE06": -0.66, "DD-PBE0": -0.98, "HISS": -1.05}, {"member": "cell 4, site 115 (Zn4)", "r²SCAN": -0.57, "HSE06": -0.39, "DD-PBE0": -0.7, "HISS": -0.91, "HSE06, relaxed": -0.43}, {"member": "cell 5, site 147 (In2Zn2)", "r²SCAN": -0.21, "HSE06": -0.26, "DD-PBE0": -0.58, "HISS": -0.8, "HSE06, relaxed": -0.27}, {"member": "cell 5, site 98 (Zn4)", "r²SCAN": -0.84, "HSE06": -0.78, "DD-PBE0": -1.09, "HISS": -1.21, "HSE06, relaxed": -0.8}, {"member": "cell 6, site 120 (Zn4)", "r²SCAN": -0.39, "HSE06": -0.36, "DD-PBE0": -0.67, "HISS": -0.8, "HSE06, relaxed": -0.39}, {"member": "cell 6, site 72 (In2Zn)", "r²SCAN": 0.04, "HSE06": 0.13, "DD-PBE0": -0.18, "HISS": -0.19, "HSE06, relaxed": 0.1}], "agreement": {"margin": 0.05, "all methods": {"on_each_member's_sign": {"agree": 10, "disagree": 1, "too_close_to_tell": 1}, "on_each_pair's_order": {"agree": 53, "disagree": 2, "too_close_to_tell": 11}}, "HSE06 against r²SCAN": {"on_each_member's_sign": {"agree": 10, "disagree": 0, "too_close_to_tell": 2}, "on_each_pair's_order": {"agree": 57, "disagree": 1, "too_close_to_tell": 8}, "mean_difference": 0.0625, "mean_absolute_difference_as_percent_of_the_mean_size": 15.4, "mean_absolute_difference_in_changes_between_members_as_percent_of_their_mean_size": 22.2}, "DD-PBE0 against r²SCAN": {"on_each_member's_sign": {"agree": 11, "disagree": 0, "too_close_to_tell": 1}, "on_each_pair's_order": {"agree": 57, "disagree": 1, "too_close_to_tell": 8}, "mean_difference": -0.252, "mean_absolute_difference_as_percent_of_the_mean_size": 48.0, "mean_absolute_difference_in_changes_between_members_as_percent_of_their_mean_size": 23.3}, "HISS against r²SCAN": {"on_each_member's_sign": {"agree": 11, "disagree": 0, "too_close_to_tell": 1}, "on_each_pair's_order": {"agree": 55, "disagree": 2, "too_close_to_tell": 9}, "mean_difference": -0.357, "mean_absolute_difference_as_percent_of_the_mean_size": 68.0, "mean_absolute_difference_in_changes_between_members_as_percent_of_their_mean_size": 37.5}, "HSE06, relaxed against r²SCAN": {"on_each_member's_sign": {"agree": 9, "disagree": 0, "too_close_to_tell": 1}, "on_each_pair's_order": {"agree": 38, "disagree": 0, "too_close_to_tell": 7}, "mean_difference": 0.038, "mean_absolute_difference_as_percent_of_the_mean_size": 13.4, "mean_absolute_difference_in_changes_between_members_as_percent_of_their_mean_size": 20.6}}}, {"quantity": "the level (0/−1) from the conduction edge, in eV", "methods_and_checks": ["Plane-wave PAW DFT in our DFT code, in periodic amorphous cells of about 72 metal atoms that a learned potential quenched and r²SCAN relaxed. r²SCAN found the structures, and the hybrids are single points there. DD-PBE0 has 1/ε∞ of exact exchange, and HISS is a double range-separated hybrid. Each site is an O that was chosen at random, apart from its cell's others. \"HSE06, relaxed\" is no single point, but has each structure converged again in HSE06. At each charge DFT relaxed starting structures about the site. Where a first round of those gave a form of the wanted sort, with an even number of electrons, a learned potential proposed more. The lowest form of that sort was taken, which needn't be the lowest in the cell. Where hops were searched, it then settled, step by step, into any lower minimum that it reaches with its charge kept, either over less than 0.2 eV or, if that minimum is no hop away, by a way no higher than its lowest hop. The film wasn't annealed about it. At −1 it's the ion N³⁻ at the chosen O's site, or within 2.5 Å of it. At 0 that N has one hole, and at +1 it's bonded to a neighbouring O, wherever the two then lie. A lone N with two holes, or one that is bonded to several O, wasn't searched. A single hole counts as trapped if two atoms have at least 0.45 of its spin in r²SCAN, by Hirshfeld's moments. r²SCAN tends to spread a hole, and to distort the film too little about it. It may find none where a hybrid would, and the hybrids' single points may bind one too weakly. That, or a missed form, would make the correlation energy U too low. A formation energy has the Fermi level at the same method's conduction edge, counts N from ½N₂ and O from ½O₂ at rest, and has Kumagai and Oba's correction for a charge's images. A level (q/q′) is the Fermi level at which those charges' lowest forms tie. Unless they say otherwise, levels are counted from the same method's conduction edge in the perfect cell, with its atoms at rest, so a positive one is in the band. The valence edge is that cell's highest filled level, and a level under it means that the holes would rather be in the band. Two charges' forms may lie at different places, and what is calculated from both then includes the energy of that move. A site that has no such form, as one that traps nothing, has no value. At 30 sites of ten such defects in three compositions, r²SCAN's search was repeated with up to twice the starts and other random shakes. Of their 55 forms, 51 kept their energy within 0.05 eV. The other four differed by 0.3 to 0.5 eV (20 to 35% of r²SCAN's mean gap), two each way, so a search can miss a lower form. In cells four times as large, relaxed again in r²SCAN at the lower cutoff and with no new search, 55 formation energies moved by 0.13 eV, and 39 levels by 0.12 (root mean squares; both about 9% of that gap). Those of charged added O, of two holes and of two trapped electrons moved by up to 0.5. At the same structures, 16 r²SCAN levels differed in VASP by 0.04 eV, and 47 formation energies by 0.08 (root mean squares; 3 and 6% of that gap). From each method's conduction edge, 27 two-electron levels of added O, and of N, F or Cl in an O's place, lay on average 0.60 eV higher in r²SCAN than in the RPA with G₀W₀'s edge, and 0.42 higher in HSE06 (20 and 14% of G₀W₀'s gap). DD-PBE0's and HISS's differed from the RPA's by 2 and 4% of it (root mean squares). No energy or level of this defect in an amorphous film was compared with a measurement, so those and their trends with composition are unchecked. In crystals, the enthalpies of making Zn₃N₂, GaN and InN from their metals' oxides and N₂, with O₂ given off, were compared with measured ones, at 298 K and with r²SCAN's harmonic modes. HSE06's were 8% too low (0.39 eV for each N; a root mean square), which misses our bar of 0.2 eV, DD-PBE0's 8%, r²SCAN's 6% and HISS's 3%. HSE06's changes between metals were off by 22% of the measured changes, within our bar of 50%. In crystalline ZnO, the (0/−1) level's depth under the conduction edge was compared with a measured optical threshold. HSE06's was 45% too shallow (0.95 eV), which misses our bar of 0.3 eV, r²SCAN's 72%, DD-PBE0's 30% and HISS's 27%, though a threshold can overstate a level's depth. There HSE06 puts most of the neutral form's hole on N, as is observed. The level's change between oxides is unchecked. HSE06's gap of amorphous InGaZnO₄ is 21% under measured ones, and DD-PBE0's and HISS's are 8 to 9% over."], "members": [{"member": "cell 1, site 131 (InZn3)", "r²SCAN": -0.38, "HSE06": -0.89, "DD-PBE0": -1.21, "HISS": -1.34}, {"member": "cell 1, site 141 (In2Zn2)", "note": "Its defect led to a lower form of the cell.", "r²SCAN": -0.42, "HSE06": -0.86, "DD-PBE0": -1.17, "HISS": -1.16, "HSE06, relaxed": -0.88}, {"member": "cell 2, site 143 (InZn3)", "note": "One of its forms is shallow in r²SCAN.", "r²SCAN": -0.2, "HSE06": -0.57, "DD-PBE0": -0.88, "HISS": -0.87, "HSE06, relaxed": -0.59}, {"member": "cell 2, site 94 (Zn4)", "note": "One of its forms is shallow in r²SCAN.", "r²SCAN": -0.1, "HSE06": -0.47, "DD-PBE0": -0.78, "HISS": -0.74, "HSE06, relaxed": -0.48}, {"member": "cell 3, site 128 (In2Zn2)", "r²SCAN": -0.38, "HSE06": -0.75, "DD-PBE0": -1.06, "HISS": -1.08, "HSE06, relaxed": -0.77}, {"member": "cell 3, site 145 (InZn3)", "r²SCAN": -0.37, "HSE06": -0.82, "DD-PBE0": -1.13, "HISS": -1.15, "HSE06, relaxed": -0.8}, {"member": "cell 4, site 113 (Zn4)", "note": "One of its forms is shallow in r²SCAN.", "r²SCAN": -0.21, "HSE06": -0.6, "DD-PBE0": -0.9, "HISS": -0.86}, {"member": "cell 4, site 115 (Zn4)", "r²SCAN": -0.28, "HSE06": -0.84, "DD-PBE0": -1.16, "HISS": -1.26, "HSE06, relaxed": -0.82}, {"member": "cell 5, site 147 (In2Zn2)", "r²SCAN": -0.22, "HSE06": -0.49, "DD-PBE0": -0.8, "HISS": -0.72, "HSE06, relaxed": -0.52}, {"member": "cell 5, site 98 (Zn4)", "r²SCAN": -0.34, "HSE06": -0.82, "DD-PBE0": -1.15, "HISS": -1.28, "HSE06, relaxed": -0.84}, {"member": "cell 6, site 120 (Zn4)", "r²SCAN": -0.26, "HSE06": -0.71, "DD-PBE0": -1.02, "HISS": -1.0, "HSE06, relaxed": -0.71}, {"member": "cell 6, site 72 (In2Zn)", "r²SCAN": -0.32, "HSE06": -0.73, "DD-PBE0": -1.04, "HISS": -1.09, "HSE06, relaxed": -0.73}], "agreement": {"margin": 0.05, "all methods": {"on_each_member's_sign": {"agree": 12, "disagree": 0}, "on_each_pair's_order": {"agree": 38, "disagree": 4, "too_close_to_tell": 24}}, "HSE06 against r²SCAN": {"on_each_member's_sign": {"agree": 12, "disagree": 0}, "on_each_pair's_order": {"agree": 38, "disagree": 1, "too_close_to_tell": 27}, "mean_difference": -0.422, "mean_absolute_difference_as_percent_of_the_mean_size": 145.7, "mean_absolute_difference_in_changes_between_members_as_percent_of_their_mean_size": 79.2}, "DD-PBE0 against r²SCAN": {"on_each_member's_sign": {"agree": 12, "disagree": 0}, "on_each_pair's_order": {"agree": 38, "disagree": 1, "too_close_to_tell": 27}, "mean_difference": -0.735, "mean_absolute_difference_as_percent_of_the_mean_size": 253.4, "mean_absolute_difference_in_changes_between_members_as_percent_of_their_mean_size": 84.2}, "HISS against r²SCAN": {"on_each_member's_sign": {"agree": 12, "disagree": 0}, "on_each_pair's_order": {"agree": 41, "disagree": 4, "too_close_to_tell": 21}, "mean_difference": -0.756, "mean_absolute_difference_as_percent_of_the_mean_size": 260.6, "mean_absolute_difference_in_changes_between_members_as_percent_of_their_mean_size": 148.8}, "HSE06, relaxed against r²SCAN": {"on_each_member's_sign": {"agree": 10, "disagree": 0}, "on_each_pair's_order": {"agree": 27, "disagree": 0, "too_close_to_tell": 18}, "mean_difference": -0.425, "mean_absolute_difference_as_percent_of_the_mean_size": 147.1, "mean_absolute_difference_in_changes_between_members_as_percent_of_their_mean_size": 68.7}}}, {"quantity": "the level (+1/−1) over the valence edge, in eV", "methods_and_checks": ["Plane-wave PAW DFT in our DFT code, in periodic amorphous cells of about 72 metal atoms that a learned potential quenched and r²SCAN relaxed. r²SCAN found the structures, and the hybrids are single points there. DD-PBE0 has 1/ε∞ of exact exchange, and HISS is a double range-separated hybrid. Each site is an O that was chosen at random, apart from its cell's others. \"HSE06, relaxed\" is no single point, but has each structure converged again in HSE06. At each charge DFT relaxed starting structures about the site. Where a first round of those gave a form of the wanted sort, with an even number of electrons, a learned potential proposed more. The lowest form of that sort was taken, which needn't be the lowest in the cell. Where hops were searched, it then settled, step by step, into any lower minimum that it reaches with its charge kept, either over less than 0.2 eV or, if that minimum is no hop away, by a way no higher than its lowest hop. The film wasn't annealed about it. At −1 it's the ion N³⁻ at the chosen O's site, or within 2.5 Å of it. At 0 that N has one hole, and at +1 it's bonded to a neighbouring O, wherever the two then lie. A lone N with two holes, or one that is bonded to several O, wasn't searched. A single hole counts as trapped if two atoms have at least 0.45 of its spin in r²SCAN, by Hirshfeld's moments. r²SCAN tends to spread a hole, and to distort the film too little about it. It may find none where a hybrid would, and the hybrids' single points may bind one too weakly. That, or a missed form, would make the correlation energy U too low. A formation energy has the Fermi level at the same method's conduction edge, counts N from ½N₂ and O from ½O₂ at rest, and has Kumagai and Oba's correction for a charge's images. A level (q/q′) is the Fermi level at which those charges' lowest forms tie. Unless they say otherwise, levels are counted from the same method's conduction edge in the perfect cell, with its atoms at rest, so a positive one is in the band. The valence edge is that cell's highest filled level, and a level under it means that the holes would rather be in the band. Two charges' forms may lie at different places, and what is calculated from both then includes the energy of that move. A site that has no such form, as one that traps nothing, has no value. At 30 sites of ten such defects in three compositions, r²SCAN's search was repeated with up to twice the starts and other random shakes. Of their 55 forms, 51 kept their energy within 0.05 eV. The other four differed by 0.3 to 0.5 eV (20 to 35% of r²SCAN's mean gap), two each way, so a search can miss a lower form. In cells four times as large, relaxed again in r²SCAN at the lower cutoff and with no new search, 55 formation energies moved by 0.13 eV, and 39 levels by 0.12 (root mean squares; both about 9% of that gap). Those of charged added O, of two holes and of two trapped electrons moved by up to 0.5. At the same structures, 16 r²SCAN levels differed in VASP by 0.04 eV, and 47 formation energies by 0.08 (root mean squares; 3 and 6% of that gap). From each method's conduction edge, 27 two-electron levels of added O, and of N, F or Cl in an O's place, lay on average 0.60 eV higher in r²SCAN than in the RPA with G₀W₀'s edge, and 0.42 higher in HSE06 (20 and 14% of G₀W₀'s gap). DD-PBE0's and HISS's differed from the RPA's by 2 and 4% of it (root mean squares). No energy or level of this defect in an amorphous film was compared with a measurement, so those and their trends with composition are unchecked. In crystals, the enthalpies of making Zn₃N₂, GaN and InN from their metals' oxides and N₂, with O₂ given off, were compared with measured ones, at 298 K and with r²SCAN's harmonic modes. HSE06's were 8% too low (0.39 eV for each N; a root mean square), which misses our bar of 0.2 eV, DD-PBE0's 8%, r²SCAN's 6% and HISS's 3%. HSE06's changes between metals were off by 22% of the measured changes, within our bar of 50%. In crystalline ZnO, the (0/−1) level's depth under the conduction edge was compared with a measured optical threshold. HSE06's was 45% too shallow (0.95 eV), which misses our bar of 0.3 eV, r²SCAN's 72%, DD-PBE0's 30% and HISS's 27%, though a threshold can overstate a level's depth. There HSE06 puts most of the neutral form's hole on N, as is observed. The level's change between oxides is unchecked. HSE06's gap of amorphous InGaZnO₄ is 21% under measured ones, and DD-PBE0's and HISS's are 8 to 9% over."], "members": [{"member": "cell 1, site 131 (InZn3)", "r²SCAN": 0.23, "HSE06": 1.17, "DD-PBE0": 1.57, "HISS": 1.62, "HSE06, relaxed": 1.18}, {"member": "cell 1, site 141 (In2Zn2)", "note": "Its defect led to a lower form of the cell.", "r²SCAN": 0.53, "HSE06": 1.48, "DD-PBE0": 1.88, "HISS": 1.99, "HSE06, relaxed": 1.5}, {"member": "cell 2, site 143 (InZn3)", "note": "One of its forms is shallow in r²SCAN.", "r²SCAN": 0.32, "HSE06": 1.2, "DD-PBE0": 1.61, "HISS": 1.67, "HSE06, relaxed": 1.23}, {"member": "cell 2, site 94 (Zn4)", "note": "One of its forms is shallow in r²SCAN.", "r²SCAN": 0.72, "HSE06": 1.7, "DD-PBE0": 2.11, "HISS": 2.27, "HSE06, relaxed": 1.72}, {"member": "cell 3, site 128 (In2Zn2)", "r²SCAN": 0.31, "HSE06": 1.27, "DD-PBE0": 1.68, "HISS": 1.83, "HSE06, relaxed": 1.28}, {"member": "cell 3, site 145 (InZn3)", "r²SCAN": 0.51, "HSE06": 1.45, "DD-PBE0": 1.85, "HISS": 1.93, "HSE06, relaxed": 1.46}, {"member": "cell 4, site 113 (Zn4)", "note": "Its charges' forms lie 2.1 Å apart. One of its forms is shallow in r²SCAN.", "r²SCAN": 0.43, "HSE06": 1.35, "DD-PBE0": 1.75, "HISS": 1.91, "HSE06, relaxed": 1.36}, {"member": "cell 4, site 115 (Zn4)", "r²SCAN": 0.44, "HSE06": 1.36, "DD-PBE0": 1.76, "HISS": 1.78, "HSE06, relaxed": 1.39}, {"member": "cell 5, site 147 (In2Zn2)", "r²SCAN": 0.83, "HSE06": 1.81, "DD-PBE0": 2.21, "HISS": 2.32, "HSE06, relaxed": 1.82}, {"member": "cell 5, site 98 (Zn4)", "r²SCAN": 0.46, "HSE06": 1.38, "DD-PBE0": 1.78, "HISS": 1.84, "HSE06, relaxed": 1.4}, {"member": "cell 6, site 120 (Zn4)", "r²SCAN": 0.67, "HSE06": 1.59, "DD-PBE0": 1.99, "HISS": 2.13, "HSE06, relaxed": 1.59}, {"member": "cell 6, site 72 (In2Zn)", "r²SCAN": 0.85, "HSE06": 1.82, "DD-PBE0": 2.22, "HISS": 2.39, "HSE06, relaxed": 1.83}], "agreement": {"margin": 0.05, "all methods": {"on_each_member's_sign": {"agree": 12, "disagree": 0}, "on_each_pair's_order": {"agree": 53, "disagree": 0, "too_close_to_tell": 13}}, "HSE06 against r²SCAN": {"on_each_member's_sign": {"agree": 12, "disagree": 0}, "on_each_pair's_order": {"agree": 57, "disagree": 0, "too_close_to_tell": 9}, "mean_difference": 0.94, "mean_absolute_difference_as_percent_of_the_mean_size": 179.0, "mean_absolute_difference_in_changes_between_members_as_percent_of_their_mean_size": 14.4}, "DD-PBE0 against r²SCAN": {"on_each_member's_sign": {"agree": 12, "disagree": 0}, "on_each_pair's_order": {"agree": 57, "disagree": 0, "too_close_to_tell": 9}, "mean_difference": 1.34, "mean_absolute_difference_as_percent_of_the_mean_size": 255.7, "mean_absolute_difference_in_changes_between_members_as_percent_of_their_mean_size": 14.7}, "HISS against r²SCAN": {"on_each_member's_sign": {"agree": 12, "disagree": 0}, "on_each_pair's_order": {"agree": 53, "disagree": 0, "too_close_to_tell": 13}, "mean_difference": 1.45, "mean_absolute_difference_as_percent_of_the_mean_size": 275.9, "mean_absolute_difference_in_changes_between_members_as_percent_of_their_mean_size": 35.9}, "HSE06, relaxed against r²SCAN": {"on_each_member's_sign": {"agree": 12, "disagree": 0}, "on_each_pair's_order": {"agree": 57, "disagree": 0, "too_close_to_tell": 9}, "mean_difference": 0.955, "mean_absolute_difference_as_percent_of_the_mean_size": 181.9, "mean_absolute_difference_in_changes_between_members_as_percent_of_their_mean_size": 13.8}}}, {"quantity": "the level (+1/0) over the valence edge, in eV", "methods_and_checks": ["Plane-wave PAW DFT in our DFT code, in periodic amorphous cells of about 72 metal atoms that a learned potential quenched and r²SCAN relaxed. r²SCAN found the structures, and the hybrids are single points there. DD-PBE0 has 1/ε∞ of exact exchange, and HISS is a double range-separated hybrid. Each site is an O that was chosen at random, apart from its cell's others. \"HSE06, relaxed\" is no single point, but has each structure converged again in HSE06. At each charge DFT relaxed starting structures about the site. Where a first round of those gave a form of the wanted sort, with an even number of electrons, a learned potential proposed more. The lowest form of that sort was taken, which needn't be the lowest in the cell. Where hops were searched, it then settled, step by step, into any lower minimum that it reaches with its charge kept, either over less than 0.2 eV or, if that minimum is no hop away, by a way no higher than its lowest hop. The film wasn't annealed about it. At −1 it's the ion N³⁻ at the chosen O's site, or within 2.5 Å of it. At 0 that N has one hole, and at +1 it's bonded to a neighbouring O, wherever the two then lie. A lone N with two holes, or one that is bonded to several O, wasn't searched. A single hole counts as trapped if two atoms have at least 0.45 of its spin in r²SCAN, by Hirshfeld's moments. r²SCAN tends to spread a hole, and to distort the film too little about it. It may find none where a hybrid would, and the hybrids' single points may bind one too weakly. That, or a missed form, would make the correlation energy U too low. A formation energy has the Fermi level at the same method's conduction edge, counts N from ½N₂ and O from ½O₂ at rest, and has Kumagai and Oba's correction for a charge's images. A level (q/q′) is the Fermi level at which those charges' lowest forms tie. Unless they say otherwise, levels are counted from the same method's conduction edge in the perfect cell, with its atoms at rest, so a positive one is in the band. The valence edge is that cell's highest filled level, and a level under it means that the holes would rather be in the band. Two charges' forms may lie at different places, and what is calculated from both then includes the energy of that move. A site that has no such form, as one that traps nothing, has no value. At 30 sites of ten such defects in three compositions, r²SCAN's search was repeated with up to twice the starts and other random shakes. Of their 55 forms, 51 kept their energy within 0.05 eV. The other four differed by 0.3 to 0.5 eV (20 to 35% of r²SCAN's mean gap), two each way, so a search can miss a lower form. In cells four times as large, relaxed again in r²SCAN at the lower cutoff and with no new search, 55 formation energies moved by 0.13 eV, and 39 levels by 0.12 (root mean squares; both about 9% of that gap). Those of charged added O, of two holes and of two trapped electrons moved by up to 0.5. At the same structures, 16 r²SCAN levels differed in VASP by 0.04 eV, and 47 formation energies by 0.08 (root mean squares; 3 and 6% of that gap). From each method's conduction edge, 27 two-electron levels of added O, and of N, F or Cl in an O's place, lay on average 0.60 eV higher in r²SCAN than in the RPA with G₀W₀'s edge, and 0.42 higher in HSE06 (20 and 14% of G₀W₀'s gap). DD-PBE0's and HISS's differed from the RPA's by 2 and 4% of it (root mean squares). No energy or level of this defect in an amorphous film was compared with a measurement, so those and their trends with composition are unchecked. In crystals, the enthalpies of making Zn₃N₂, GaN and InN from their metals' oxides and N₂, with O₂ given off, were compared with measured ones, at 298 K and with r²SCAN's harmonic modes. HSE06's were 8% too low (0.39 eV for each N; a root mean square), which misses our bar of 0.2 eV, DD-PBE0's 8%, r²SCAN's 6% and HISS's 3%. HSE06's changes between metals were off by 22% of the measured changes, within our bar of 50%. In crystalline ZnO, the (0/−1) level's depth under the conduction edge was compared with a measured optical threshold. HSE06's was 45% too shallow (0.95 eV), which misses our bar of 0.3 eV, r²SCAN's 72%, DD-PBE0's 30% and HISS's 27%, though a threshold can overstate a level's depth. There HSE06 puts most of the neutral form's hole on N, as is observed. The level's change between oxides is unchecked. HSE06's gap of amorphous InGaZnO₄ is 21% under measured ones, and DD-PBE0's and HISS's are 8 to 9% over."], "members": [{"member": "cell 1, site 131 (InZn3)", "r²SCAN": -0.09, "HSE06": 1.18, "DD-PBE0": 1.58, "HISS": 1.66}, {"member": "cell 1, site 141 (In2Zn2)", "note": "Its defect led to a lower form of the cell.", "r²SCAN": 0.53, "HSE06": 1.72, "DD-PBE0": 2.12, "HISS": 2.18, "HSE06, relaxed": 1.74}, {"member": "cell 2, site 143 (InZn3)", "r²SCAN": -0.01, "HSE06": 1.03, "DD-PBE0": 1.42, "HISS": 1.4, "HSE06, relaxed": 1.06}, {"member": "cell 2, site 94 (Zn4)", "note": "One of its forms is shallow in r²SCAN.", "r²SCAN": 0.68, "HSE06": 1.92, "DD-PBE0": 2.32, "HISS": 2.47, "HSE06, relaxed": 1.93}, {"member": "cell 3, site 128 (In2Zn2)", "r²SCAN": 0.12, "HSE06": 1.31, "DD-PBE0": 1.71, "HISS": 1.87, "HSE06, relaxed": 1.33}, {"member": "cell 3, site 145 (InZn3)", "r²SCAN": 0.52, "HSE06": 1.73, "DD-PBE0": 2.13, "HISS": 2.13, "HSE06, relaxed": 1.71}, {"member": "cell 4, site 113 (Zn4)", "r²SCAN": 0.2, "HSE06": 1.31, "DD-PBE0": 1.71, "HISS": 1.81}, {"member": "cell 4, site 115 (Zn4)", "r²SCAN": 0.29, "HSE06": 1.59, "DD-PBE0": 1.99, "HISS": 1.95, "HSE06, relaxed": 1.59}, {"member": "cell 5, site 147 (In2Zn2)", "r²SCAN": 0.84, "HSE06": 1.93, "DD-PBE0": 2.32, "HISS": 2.28, "HSE06, relaxed": 1.95}, {"member": "cell 5, site 98 (Zn4)", "r²SCAN": 0.2, "HSE06": 1.4, "DD-PBE0": 1.81, "HISS": 1.87, "HSE06, relaxed": 1.42}, {"member": "cell 6, site 120 (Zn4)", "r²SCAN": 0.6, "HSE06": 1.77, "DD-PBE0": 2.16, "HISS": 2.24, "HSE06, relaxed": 1.75}, {"member": "cell 6, site 72 (In2Zn)", "r²SCAN": 1.03, "HSE06": 2.25, "DD-PBE0": 2.66, "HISS": 2.84, "HSE06, relaxed": 2.24}], "agreement": {"margin": 0.05, "all methods": {"on_each_member's_sign": {"agree": 10, "disagree": 1, "too_close_to_tell": 1}, "on_each_pair's_order": {"agree": 57, "disagree": 3, "too_close_to_tell": 6}}, "HSE06 against r²SCAN": {"on_each_member's_sign": {"agree": 10, "disagree": 1, "too_close_to_tell": 1}, "on_each_pair's_order": {"agree": 59, "disagree": 1, "too_close_to_tell": 6}, "mean_difference": 1.19, "mean_absolute_difference_as_percent_of_the_mean_size": 278.5, "mean_absolute_difference_in_changes_between_members_as_percent_of_their_mean_size": 21.1}, "DD-PBE0 against r²SCAN": {"on_each_member's_sign": {"agree": 10, "disagree": 1, "too_close_to_tell": 1}, "on_each_pair's_order": {"agree": 59, "disagree": 1, "too_close_to_tell": 6}, "mean_difference": 1.58, "mean_absolute_difference_as_percent_of_the_mean_size": 372.2, "mean_absolute_difference_in_changes_between_members_as_percent_of_their_mean_size": 22.2}, "HISS against r²SCAN": {"on_each_member's_sign": {"agree": 10, "disagree": 1, "too_close_to_tell": 1}, "on_each_pair's_order": {"agree": 59, "disagree": 3, "too_close_to_tell": 4}, "mean_difference": 1.65, "mean_absolute_difference_as_percent_of_the_mean_size": 387.3, "mean_absolute_difference_in_changes_between_members_as_percent_of_their_mean_size": 34.4}, "HSE06, relaxed against r²SCAN": {"on_each_member's_sign": {"agree": 9, "disagree": 0, "too_close_to_tell": 1}, "on_each_pair's_order": {"agree": 41, "disagree": 0, "too_close_to_tell": 4}, "mean_difference": 1.19, "mean_absolute_difference_as_percent_of_the_mean_size": 247.3, "mean_absolute_difference_in_changes_between_members_as_percent_of_their_mean_size": 19.5}}}, {"quantity": "the level (0/−1) over the valence edge, in eV", "methods_and_checks": ["Plane-wave PAW DFT in our DFT code, in periodic amorphous cells of about 72 metal atoms that a learned potential quenched and r²SCAN relaxed. r²SCAN found the structures, and the hybrids are single points there. DD-PBE0 has 1/ε∞ of exact exchange, and HISS is a double range-separated hybrid. Each site is an O that was chosen at random, apart from its cell's others. \"HSE06, relaxed\" is no single point, but has each structure converged again in HSE06. At each charge DFT relaxed starting structures about the site. Where a first round of those gave a form of the wanted sort, with an even number of electrons, a learned potential proposed more. The lowest form of that sort was taken, which needn't be the lowest in the cell. Where hops were searched, it then settled, step by step, into any lower minimum that it reaches with its charge kept, either over less than 0.2 eV or, if that minimum is no hop away, by a way no higher than its lowest hop. The film wasn't annealed about it. At −1 it's the ion N³⁻ at the chosen O's site, or within 2.5 Å of it. At 0 that N has one hole, and at +1 it's bonded to a neighbouring O, wherever the two then lie. A lone N with two holes, or one that is bonded to several O, wasn't searched. A single hole counts as trapped if two atoms have at least 0.45 of its spin in r²SCAN, by Hirshfeld's moments. r²SCAN tends to spread a hole, and to distort the film too little about it. It may find none where a hybrid would, and the hybrids' single points may bind one too weakly. That, or a missed form, would make the correlation energy U too low. A formation energy has the Fermi level at the same method's conduction edge, counts N from ½N₂ and O from ½O₂ at rest, and has Kumagai and Oba's correction for a charge's images. A level (q/q′) is the Fermi level at which those charges' lowest forms tie. Unless they say otherwise, levels are counted from the same method's conduction edge in the perfect cell, with its atoms at rest, so a positive one is in the band. The valence edge is that cell's highest filled level, and a level under it means that the holes would rather be in the band. Two charges' forms may lie at different places, and what is calculated from both then includes the energy of that move. A site that has no such form, as one that traps nothing, has no value. At 30 sites of ten such defects in three compositions, r²SCAN's search was repeated with up to twice the starts and other random shakes. Of their 55 forms, 51 kept their energy within 0.05 eV. The other four differed by 0.3 to 0.5 eV (20 to 35% of r²SCAN's mean gap), two each way, so a search can miss a lower form. In cells four times as large, relaxed again in r²SCAN at the lower cutoff and with no new search, 55 formation energies moved by 0.13 eV, and 39 levels by 0.12 (root mean squares; both about 9% of that gap). Those of charged added O, of two holes and of two trapped electrons moved by up to 0.5. At the same structures, 16 r²SCAN levels differed in VASP by 0.04 eV, and 47 formation energies by 0.08 (root mean squares; 3 and 6% of that gap). From each method's conduction edge, 27 two-electron levels of added O, and of N, F or Cl in an O's place, lay on average 0.60 eV higher in r²SCAN than in the RPA with G₀W₀'s edge, and 0.42 higher in HSE06 (20 and 14% of G₀W₀'s gap). DD-PBE0's and HISS's differed from the RPA's by 2 and 4% of it (root mean squares). No energy or level of this defect in an amorphous film was compared with a measurement, so those and their trends with composition are unchecked. In crystals, the enthalpies of making Zn₃N₂, GaN and InN from their metals' oxides and N₂, with O₂ given off, were compared with measured ones, at 298 K and with r²SCAN's harmonic modes. HSE06's were 8% too low (0.39 eV for each N; a root mean square), which misses our bar of 0.2 eV, DD-PBE0's 8%, r²SCAN's 6% and HISS's 3%. HSE06's changes between metals were off by 22% of the measured changes, within our bar of 50%. In crystalline ZnO, the (0/−1) level's depth under the conduction edge was compared with a measured optical threshold. HSE06's was 45% too shallow (0.95 eV), which misses our bar of 0.3 eV, r²SCAN's 72%, DD-PBE0's 30% and HISS's 27%, though a threshold can overstate a level's depth. There HSE06 puts most of the neutral form's hole on N, as is observed. The level's change between oxides is unchecked. HSE06's gap of amorphous InGaZnO₄ is 21% under measured ones, and DD-PBE0's and HISS's are 8 to 9% over."], "members": [{"member": "cell 1, site 131 (InZn3)", "r²SCAN": 0.54, "HSE06": 1.16, "DD-PBE0": 1.55, "HISS": 1.59}, {"member": "cell 1, site 141 (In2Zn2)", "note": "Its defect led to a lower form of the cell.", "r²SCAN": 0.53, "HSE06": 1.23, "DD-PBE0": 1.64, "HISS": 1.79, "HSE06, relaxed": 1.25}, {"member": "cell 2, site 143 (InZn3)", "note": "One of its forms is shallow in r²SCAN.", "r²SCAN": 0.66, "HSE06": 1.38, "DD-PBE0": 1.79, "HISS": 1.94, "HSE06, relaxed": 1.4}, {"member": "cell 2, site 94 (Zn4)", "note": "One of its forms is shallow in r²SCAN.", "r²SCAN": 0.76, "HSE06": 1.49, "DD-PBE0": 1.89, "HISS": 2.07, "HSE06, relaxed": 1.51}, {"member": "cell 3, site 128 (In2Zn2)", "r²SCAN": 0.5, "HSE06": 1.24, "DD-PBE0": 1.64, "HISS": 1.79, "HSE06, relaxed": 1.24}, {"member": "cell 3, site 145 (InZn3)", "r²SCAN": 0.5, "HSE06": 1.17, "DD-PBE0": 1.57, "HISS": 1.72, "HSE06, relaxed": 1.21}, {"member": "cell 4, site 113 (Zn4)", "note": "One of its forms is shallow in r²SCAN.", "r²SCAN": 0.66, "HSE06": 1.38, "DD-PBE0": 1.79, "HISS": 2.0}, {"member": "cell 4, site 115 (Zn4)", "r²SCAN": 0.58, "HSE06": 1.14, "DD-PBE0": 1.53, "HISS": 1.6, "HSE06, relaxed": 1.2}, {"member": "cell 5, site 147 (In2Zn2)", "r²SCAN": 0.82, "HSE06": 1.69, "DD-PBE0": 2.1, "HISS": 2.36, "HSE06, relaxed": 1.7}, {"member": "cell 5, site 98 (Zn4)", "r²SCAN": 0.71, "HSE06": 1.36, "DD-PBE0": 1.75, "HISS": 1.8, "HSE06, relaxed": 1.38}, {"member": "cell 6, site 120 (Zn4)", "r²SCAN": 0.74, "HSE06": 1.41, "DD-PBE0": 1.81, "HISS": 2.03, "HSE06, relaxed": 1.44}, {"member": "cell 6, site 72 (In2Zn)", "r²SCAN": 0.67, "HSE06": 1.39, "DD-PBE0": 1.79, "HISS": 1.94, "HSE06, relaxed": 1.41}], "agreement": {"margin": 0.05, "all methods": {"on_each_member's_sign": {"agree": 12, "disagree": 0}, "on_each_pair's_order": {"agree": 42, "disagree": 2, "too_close_to_tell": 22}}, "HSE06 against r²SCAN": {"on_each_member's_sign": {"agree": 12, "disagree": 0}, "on_each_pair's_order": {"agree": 44, "disagree": 1, "too_close_to_tell": 21}, "mean_difference": 0.697, "mean_absolute_difference_as_percent_of_the_mean_size": 109.1, "mean_absolute_difference_in_changes_between_members_as_percent_of_their_mean_size": 64.7}, "DD-PBE0 against r²SCAN": {"on_each_member's_sign": {"agree": 12, "disagree": 0}, "on_each_pair's_order": {"agree": 44, "disagree": 1, "too_close_to_tell": 21}, "mean_difference": 1.1, "mean_absolute_difference_as_percent_of_the_mean_size": 171.8, "mean_absolute_difference_in_changes_between_members_as_percent_of_their_mean_size": 70.1}, "HISS against r²SCAN": {"on_each_member's_sign": {"agree": 12, "disagree": 0}, "on_each_pair's_order": {"agree": 44, "disagree": 2, "too_close_to_tell": 20}, "mean_difference": 1.25, "mean_absolute_difference_as_percent_of_the_mean_size": 195.0, "mean_absolute_difference_in_changes_between_members_as_percent_of_their_mean_size": 122.1}, "HSE06, relaxed against r²SCAN": {"on_each_member's_sign": {"agree": 10, "disagree": 0}, "on_each_pair's_order": {"agree": 31, "disagree": 0, "too_close_to_tell": 14}, "mean_difference": 0.727, "mean_absolute_difference_as_percent_of_the_mean_size": 112.4, "mean_absolute_difference_in_changes_between_members_as_percent_of_their_mean_size": 52.2}}}, {"quantity": "the correlation energy U, which is the second electron's level less the first's, in eV", "methods_and_checks": ["Plane-wave PAW DFT in our DFT code, in periodic amorphous cells of about 72 metal atoms that a learned potential quenched and r²SCAN relaxed. r²SCAN found the structures, and the hybrids are single points there. DD-PBE0 has 1/ε∞ of exact exchange, and HISS is a double range-separated hybrid. Each site is an O that was chosen at random, apart from its cell's others. \"HSE06, relaxed\" is no single point, but has each structure converged again in HSE06. At each charge DFT relaxed starting structures about the site. Where a first round of those gave a form of the wanted sort, with an even number of electrons, a learned potential proposed more. The lowest form of that sort was taken, which needn't be the lowest in the cell. Where hops were searched, it then settled, step by step, into any lower minimum that it reaches with its charge kept, either over less than 0.2 eV or, if that minimum is no hop away, by a way no higher than its lowest hop. The film wasn't annealed about it. At −1 it's the ion N³⁻ at the chosen O's site, or within 2.5 Å of it. At 0 that N has one hole, and at +1 it's bonded to a neighbouring O, wherever the two then lie. A lone N with two holes, or one that is bonded to several O, wasn't searched. A single hole counts as trapped if two atoms have at least 0.45 of its spin in r²SCAN, by Hirshfeld's moments. r²SCAN tends to spread a hole, and to distort the film too little about it. It may find none where a hybrid would, and the hybrids' single points may bind one too weakly. That, or a missed form, would make the correlation energy U too low. A formation energy has the Fermi level at the same method's conduction edge, counts N from ½N₂ and O from ½O₂ at rest, and has Kumagai and Oba's correction for a charge's images. A level (q/q′) is the Fermi level at which those charges' lowest forms tie. Unless they say otherwise, levels are counted from the same method's conduction edge in the perfect cell, with its atoms at rest, so a positive one is in the band. The valence edge is that cell's highest filled level, and a level under it means that the holes would rather be in the band. Two charges' forms may lie at different places, and what is calculated from both then includes the energy of that move. A site that has no such form, as one that traps nothing, has no value. At 30 sites of ten such defects in three compositions, r²SCAN's search was repeated with up to twice the starts and other random shakes. Of their 55 forms, 51 kept their energy within 0.05 eV. The other four differed by 0.3 to 0.5 eV (20 to 35% of r²SCAN's mean gap), two each way, so a search can miss a lower form. In cells four times as large, relaxed again in r²SCAN at the lower cutoff and with no new search, 55 formation energies moved by 0.13 eV, and 39 levels by 0.12 (root mean squares; both about 9% of that gap). Those of charged added O, of two holes and of two trapped electrons moved by up to 0.5. At the same structures, 16 r²SCAN levels differed in VASP by 0.04 eV, and 47 formation energies by 0.08 (root mean squares; 3 and 6% of that gap). From each method's conduction edge, 27 two-electron levels of added O, and of N, F or Cl in an O's place, lay on average 0.60 eV higher in r²SCAN than in the RPA with G₀W₀'s edge, and 0.42 higher in HSE06 (20 and 14% of G₀W₀'s gap). DD-PBE0's and HISS's differed from the RPA's by 2 and 4% of it (root mean squares). No energy or level of this defect in an amorphous film was compared with a measurement, so those and their trends with composition are unchecked. In crystals, the enthalpies of making Zn₃N₂, GaN and InN from their metals' oxides and N₂, with O₂ given off, were compared with measured ones, at 298 K and with r²SCAN's harmonic modes. HSE06's were 8% too low (0.39 eV for each N; a root mean square), which misses our bar of 0.2 eV, DD-PBE0's 8%, r²SCAN's 6% and HISS's 3%. HSE06's changes between metals were off by 22% of the measured changes, within our bar of 50%. In crystalline ZnO, the (0/−1) level's depth under the conduction edge was compared with a measured optical threshold. HSE06's was 45% too shallow (0.95 eV), which misses our bar of 0.3 eV, r²SCAN's 72%, DD-PBE0's 30% and HISS's 27%, though a threshold can overstate a level's depth. There HSE06 puts most of the neutral form's hole on N, as is observed. The level's change between oxides is unchecked. HSE06's gap of amorphous InGaZnO₄ is 21% under measured ones, and DD-PBE0's and HISS's are 8 to 9% over."], "members": [{"member": "cell 1, site 131 (InZn3)", "r²SCAN": 0.63, "HSE06": -0.02, "DD-PBE0": -0.04, "HISS": -0.08}, {"member": "cell 1, site 141 (In2Zn2)", "note": "Its defect led to a lower form of the cell.", "r²SCAN": 0.01, "HSE06": -0.49, "DD-PBE0": -0.48, "HISS": -0.39, "HSE06, relaxed": -0.49}, {"member": "cell 2, site 143 (InZn3)", "note": "One of its forms is shallow in r²SCAN.", "r²SCAN": 0.67, "HSE06": 0.35, "DD-PBE0": 0.36, "HISS": 0.54, "HSE06, relaxed": 0.34}, {"member": "cell 2, site 94 (Zn4)", "note": "One of its forms is shallow in r²SCAN.", "r²SCAN": 0.07, "HSE06": -0.43, "DD-PBE0": -0.43, "HISS": -0.4, "HSE06, relaxed": -0.42}, {"member": "cell 3, site 128 (In2Zn2)", "r²SCAN": 0.37, "HSE06": -0.08, "DD-PBE0": -0.07, "HISS": -0.08, "HSE06, relaxed": -0.08}, {"member": "cell 3, site 145 (InZn3)", "r²SCAN": -0.02, "HSE06": -0.56, "DD-PBE0": -0.56, "HISS": -0.41, "HSE06, relaxed": -0.51}, {"member": "cell 4, site 113 (Zn4)", "note": "Its charges' forms lie up to 2.1 Å apart. One of its forms is shallow in r²SCAN.", "r²SCAN": 0.46, "HSE06": 0.06, "DD-PBE0": 0.07, "HISS": 0.19}, {"member": "cell 4, site 115 (Zn4)", "r²SCAN": 0.29, "HSE06": -0.45, "DD-PBE0": -0.46, "HISS": -0.35, "HSE06, relaxed": -0.39}, {"member": "cell 5, site 147 (In2Zn2)", "r²SCAN": -0.01, "HSE06": -0.24, "DD-PBE0": -0.21, "HISS": 0.08, "HSE06, relaxed": -0.25}, {"member": "cell 5, site 98 (Zn4)", "r²SCAN": 0.5, "HSE06": -0.04, "DD-PBE0": -0.06, "HISS": -0.07, "HSE06, relaxed": -0.04}, {"member": "cell 6, site 120 (Zn4)", "r²SCAN": 0.14, "HSE06": -0.36, "DD-PBE0": -0.35, "HISS": -0.21, "HSE06, relaxed": -0.32}, {"member": "cell 6, site 72 (In2Zn)", "r²SCAN": -0.36, "HSE06": -0.86, "DD-PBE0": -0.86, "HISS": -0.9, "HSE06, relaxed": -0.83}], "agreement": {"margin": 0.05, "all methods": {"on_each_member's_sign": {"agree": 3, "disagree": 7, "too_close_to_tell": 2}, "on_each_pair's_order": {"agree": 46, "disagree": 8, "too_close_to_tell": 12}}, "HSE06 against r²SCAN": {"on_each_member's_sign": {"agree": 3, "disagree": 4, "too_close_to_tell": 5}, "on_each_pair's_order": {"agree": 52, "disagree": 5, "too_close_to_tell": 9}, "mean_difference": -0.489, "mean_absolute_difference_as_percent_of_the_mean_size": 166.3, "mean_absolute_difference_in_changes_between_members_as_percent_of_their_mean_size": 41.6}, "DD-PBE0 against r²SCAN": {"on_each_member's_sign": {"agree": 3, "disagree": 5, "too_close_to_tell": 4}, "on_each_pair's_order": {"agree": 50, "disagree": 5, "too_close_to_tell": 11}, "mean_difference": -0.487, "mean_absolute_difference_as_percent_of_the_mean_size": 165.4, "mean_absolute_difference_in_changes_between_members_as_percent_of_their_mean_size": 45.8}, "HISS against r²SCAN": {"on_each_member's_sign": {"agree": 3, "disagree": 6, "too_close_to_tell": 3}, "on_each_pair's_order": {"agree": 46, "disagree": 8, "too_close_to_tell": 12}, "mean_difference": -0.403, "mean_absolute_difference_as_percent_of_the_mean_size": 141.9, "mean_absolute_difference_in_changes_between_members_as_percent_of_their_mean_size": 69.6}, "HSE06, relaxed against r²SCAN": {"on_each_member's_sign": {"agree": 2, "disagree": 4, "too_close_to_tell": 4}, "on_each_pair's_order": {"agree": 36, "disagree": 4, "too_close_to_tell": 5}, "mean_difference": -0.465, "mean_absolute_difference_as_percent_of_the_mean_size": 190.6, "mean_absolute_difference_in_changes_between_members_as_percent_of_their_mean_size": 36.8}}}, {"quantity": "the formation energy at charge +1, in eV", "methods_and_checks": ["Plane-wave PAW DFT in our DFT code, in periodic amorphous cells of about 72 metal atoms that a learned potential quenched and r²SCAN relaxed. r²SCAN found the structures, and the hybrids are single points there. DD-PBE0 has 1/ε∞ of exact exchange, and HISS is a double range-separated hybrid. Each site is an O that was chosen at random, apart from its cell's others. \"HSE06, relaxed\" is no single point, but has each structure converged again in HSE06. At each charge DFT relaxed starting structures about the site. Where a first round of those gave a form of the wanted sort, with an even number of electrons, a learned potential proposed more. The lowest form of that sort was taken, which needn't be the lowest in the cell. Where hops were searched, it then settled, step by step, into any lower minimum that it reaches with its charge kept, either over less than 0.2 eV or, if that minimum is no hop away, by a way no higher than its lowest hop. The film wasn't annealed about it. At −1 it's the ion N³⁻ at the chosen O's site, or within 2.5 Å of it. At 0 that N has one hole, and at +1 it's bonded to a neighbouring O, wherever the two then lie. A lone N with two holes, or one that is bonded to several O, wasn't searched. A single hole counts as trapped if two atoms have at least 0.45 of its spin in r²SCAN, by Hirshfeld's moments. r²SCAN tends to spread a hole, and to distort the film too little about it. It may find none where a hybrid would, and the hybrids' single points may bind one too weakly. That, or a missed form, would make the correlation energy U too low. A formation energy has the Fermi level at the same method's conduction edge, counts N from ½N₂ and O from ½O₂ at rest, and has Kumagai and Oba's correction for a charge's images. A level (q/q′) is the Fermi level at which those charges' lowest forms tie. Unless they say otherwise, levels are counted from the same method's conduction edge in the perfect cell, with its atoms at rest, so a positive one is in the band. The valence edge is that cell's highest filled level, and a level under it means that the holes would rather be in the band. Two charges' forms may lie at different places, and what is calculated from both then includes the energy of that move. A site that has no such form, as one that traps nothing, has no value. At 30 sites of ten such defects in three compositions, r²SCAN's search was repeated with up to twice the starts and other random shakes. Of their 55 forms, 51 kept their energy within 0.05 eV. The other four differed by 0.3 to 0.5 eV (20 to 35% of r²SCAN's mean gap), two each way, so a search can miss a lower form. In cells four times as large, relaxed again in r²SCAN at the lower cutoff and with no new search, 55 formation energies moved by 0.13 eV, and 39 levels by 0.12 (root mean squares; both about 9% of that gap). Those of charged added O, of two holes and of two trapped electrons moved by up to 0.5. At the same structures, 16 r²SCAN levels differed in VASP by 0.04 eV, and 47 formation energies by 0.08 (root mean squares; 3 and 6% of that gap). From each method's conduction edge, 27 two-electron levels of added O, and of N, F or Cl in an O's place, lay on average 0.60 eV higher in r²SCAN than in the RPA with G₀W₀'s edge, and 0.42 higher in HSE06 (20 and 14% of G₀W₀'s gap). DD-PBE0's and HISS's differed from the RPA's by 2 and 4% of it (root mean squares). No energy or level of this defect in an amorphous film was compared with a measurement, so those and their trends with composition are unchecked. In crystals, the enthalpies of making Zn₃N₂, GaN and InN from their metals' oxides and N₂, with O₂ given off, were compared with measured ones, at 298 K and with r²SCAN's harmonic modes. HSE06's were 8% too low (0.39 eV for each N; a root mean square), which misses our bar of 0.2 eV, DD-PBE0's 8%, r²SCAN's 6% and HISS's 3%. HSE06's changes between metals were off by 22% of the measured changes, within our bar of 50%. In crystalline ZnO, the (0/−1) level's depth under the conduction edge was compared with a measured optical threshold. HSE06's was 45% too shallow (0.95 eV), which misses our bar of 0.3 eV, r²SCAN's 72%, DD-PBE0's 30% and HISS's 27%, though a threshold can overstate a level's depth. There HSE06 puts most of the neutral form's hole on N, as is observed. The level's change between oxides is unchecked. HSE06's gap of amorphous InGaZnO₄ is 21% under measured ones, and DD-PBE0's and HISS's are 8 to 9% over."], "members": [{"member": "cell 1, site 131 (InZn3)", "r²SCAN": 5.53, "HSE06": 5.73, "DD-PBE0": 6.07, "HISS": 6.4, "HSE06, relaxed": 5.73}, {"member": "cell 1, site 141 (In2Zn2)", "note": "Its defect led to a lower form of the cell.", "r²SCAN": 4.96, "HSE06": 5.06, "DD-PBE0": 5.4, "HISS": 5.65, "HSE06, relaxed": 5.07}, {"member": "cell 2, site 143 (InZn3)", "r²SCAN": 5.35, "HSE06": 5.57, "DD-PBE0": 5.9, "HISS": 6.19, "HSE06, relaxed": 5.57}, {"member": "cell 2, site 94 (Zn4)", "note": "One of its forms is shallow in r²SCAN.", "r²SCAN": 4.88, "HSE06": 4.97, "DD-PBE0": 5.29, "HISS": 5.43, "HSE06, relaxed": 4.98}, {"member": "cell 3, site 128 (In2Zn2)", "r²SCAN": 5.35, "HSE06": 5.42, "DD-PBE0": 5.75, "HISS": 5.87, "HSE06, relaxed": 5.42}, {"member": "cell 3, site 145 (InZn3)", "r²SCAN": 4.72, "HSE06": 4.88, "DD-PBE0": 5.21, "HISS": 5.53, "HSE06, relaxed": 4.88}, {"member": "cell 4, site 113 (Zn4)", "r²SCAN": 5.46, "HSE06": 5.71, "DD-PBE0": 6.04, "HISS": 6.35, "HSE06, relaxed": 5.73}, {"member": "cell 4, site 115 (Zn4)", "r²SCAN": 5.06, "HSE06": 5.25, "DD-PBE0": 5.58, "HISS": 5.94, "HSE06, relaxed": 5.24}, {"member": "cell 5, site 147 (In2Zn2)", "r²SCAN": 4.88, "HSE06": 4.98, "DD-PBE0": 5.31, "HISS": 5.57, "HSE06, relaxed": 4.98}, {"member": "cell 5, site 98 (Zn4)", "r²SCAN": 5.46, "HSE06": 5.71, "DD-PBE0": 6.04, "HISS": 6.35, "HSE06, relaxed": 5.71}, {"member": "cell 6, site 120 (Zn4)", "r²SCAN": 4.77, "HSE06": 4.96, "DD-PBE0": 5.29, "HISS": 5.56, "HSE06, relaxed": 4.97}, {"member": "cell 6, site 72 (In2Zn)", "r²SCAN": 4.39, "HSE06": 4.5, "DD-PBE0": 4.82, "HISS": 5.0, "HSE06, relaxed": 4.51}], "agreement": {"margin": 0.05, "all methods": {"on_each_member's_sign": {"agree": 12, "disagree": 0}, "on_each_pair's_order": {"agree": 55, "disagree": 3, "too_close_to_tell": 8}}, "HSE06 against r²SCAN": {"on_each_member's_sign": {"agree": 12, "disagree": 0}, "on_each_pair's_order": {"agree": 58, "disagree": 0, "too_close_to_tell": 8}, "mean_difference": 0.161, "mean_absolute_difference_as_percent_of_the_mean_size": 3.2, "mean_absolute_difference_in_changes_between_members_as_percent_of_their_mean_size": 18.0}, "DD-PBE0 against r²SCAN": {"on_each_member's_sign": {"agree": 12, "disagree": 0}, "on_each_pair's_order": {"agree": 58, "disagree": 0, "too_close_to_tell": 8}, "mean_difference": 0.491, "mean_absolute_difference_as_percent_of_the_mean_size": 9.7, "mean_absolute_difference_in_changes_between_members_as_percent_of_their_mean_size": 18.5}, "HISS against r²SCAN": {"on_each_member's_sign": {"agree": 12, "disagree": 0}, "on_each_pair's_order": {"agree": 55, "disagree": 3, "too_close_to_tell": 8}, "mean_difference": 0.753, "mean_absolute_difference_as_percent_of_the_mean_size": 14.8, "mean_absolute_difference_in_changes_between_members_as_percent_of_their_mean_size": 37.3}, "HSE06, relaxed against r²SCAN": {"on_each_member's_sign": {"agree": 12, "disagree": 0}, "on_each_pair's_order": {"agree": 58, "disagree": 0, "too_close_to_tell": 8}, "mean_difference": 0.165, "mean_absolute_difference_as_percent_of_the_mean_size": 3.3, "mean_absolute_difference_in_changes_between_members_as_percent_of_their_mean_size": 18.3}}}, {"quantity": "the formation energy at charge 0, in eV", "methods_and_checks": ["Plane-wave PAW DFT in our DFT code, in periodic amorphous cells of about 72 metal atoms that a learned potential quenched and r²SCAN relaxed. r²SCAN found the structures, and the hybrids are single points there. DD-PBE0 has 1/ε∞ of exact exchange, and HISS is a double range-separated hybrid. Each site is an O that was chosen at random, apart from its cell's others. \"HSE06, relaxed\" is no single point, but has each structure converged again in HSE06. At each charge DFT relaxed starting structures about the site. Where a first round of those gave a form of the wanted sort, with an even number of electrons, a learned potential proposed more. The lowest form of that sort was taken, which needn't be the lowest in the cell. Where hops were searched, it then settled, step by step, into any lower minimum that it reaches with its charge kept, either over less than 0.2 eV or, if that minimum is no hop away, by a way no higher than its lowest hop. The film wasn't annealed about it. At −1 it's the ion N³⁻ at the chosen O's site, or within 2.5 Å of it. At 0 that N has one hole, and at +1 it's bonded to a neighbouring O, wherever the two then lie. A lone N with two holes, or one that is bonded to several O, wasn't searched. A single hole counts as trapped if two atoms have at least 0.45 of its spin in r²SCAN, by Hirshfeld's moments. r²SCAN tends to spread a hole, and to distort the film too little about it. It may find none where a hybrid would, and the hybrids' single points may bind one too weakly. That, or a missed form, would make the correlation energy U too low. A formation energy has the Fermi level at the same method's conduction edge, counts N from ½N₂ and O from ½O₂ at rest, and has Kumagai and Oba's correction for a charge's images. A level (q/q′) is the Fermi level at which those charges' lowest forms tie. Unless they say otherwise, levels are counted from the same method's conduction edge in the perfect cell, with its atoms at rest, so a positive one is in the band. The valence edge is that cell's highest filled level, and a level under it means that the holes would rather be in the band. Two charges' forms may lie at different places, and what is calculated from both then includes the energy of that move. A site that has no such form, as one that traps nothing, has no value. At 30 sites of ten such defects in three compositions, r²SCAN's search was repeated with up to twice the starts and other random shakes. Of their 55 forms, 51 kept their energy within 0.05 eV. The other four differed by 0.3 to 0.5 eV (20 to 35% of r²SCAN's mean gap), two each way, so a search can miss a lower form. In cells four times as large, relaxed again in r²SCAN at the lower cutoff and with no new search, 55 formation energies moved by 0.13 eV, and 39 levels by 0.12 (root mean squares; both about 9% of that gap). Those of charged added O, of two holes and of two trapped electrons moved by up to 0.5. At the same structures, 16 r²SCAN levels differed in VASP by 0.04 eV, and 47 formation energies by 0.08 (root mean squares; 3 and 6% of that gap). From each method's conduction edge, 27 two-electron levels of added O, and of N, F or Cl in an O's place, lay on average 0.60 eV higher in r²SCAN than in the RPA with G₀W₀'s edge, and 0.42 higher in HSE06 (20 and 14% of G₀W₀'s gap). DD-PBE0's and HISS's differed from the RPA's by 2 and 4% of it (root mean squares). No energy or level of this defect in an amorphous film was compared with a measurement, so those and their trends with composition are unchecked. In crystals, the enthalpies of making Zn₃N₂, GaN and InN from their metals' oxides and N₂, with O₂ given off, were compared with measured ones, at 298 K and with r²SCAN's harmonic modes. HSE06's were 8% too low (0.39 eV for each N; a root mean square), which misses our bar of 0.2 eV, DD-PBE0's 8%, r²SCAN's 6% and HISS's 3%. HSE06's changes between metals were off by 22% of the measured changes, within our bar of 50%. In crystalline ZnO, the (0/−1) level's depth under the conduction edge was compared with a measured optical threshold. HSE06's was 45% too shallow (0.95 eV), which misses our bar of 0.3 eV, r²SCAN's 72%, DD-PBE0's 30% and HISS's 27%, though a threshold can overstate a level's depth. There HSE06 puts most of the neutral form's hole on N, as is observed. The level's change between oxides is unchecked. HSE06's gap of amorphous InGaZnO₄ is 21% under measured ones, and DD-PBE0's and HISS's are 8 to 9% over."], "members": [{"member": "cell 1, site 131 (InZn3)", "r²SCAN": 4.52, "HSE06": 4.87, "DD-PBE0": 4.89, "HISS": 5.14}, {"member": "cell 1, site 141 (In2Zn2)", "note": "Its defect led to a lower form of the cell.", "r²SCAN": 4.53, "HSE06": 4.69, "DD-PBE0": 4.7, "HISS": 4.87, "HSE06, relaxed": 4.68}, {"member": "cell 2, site 143 (InZn3)", "r²SCAN": 4.48, "HSE06": 4.64, "DD-PBE0": 4.65, "HISS": 4.77, "HSE06, relaxed": 4.63}, {"member": "cell 2, site 94 (Zn4)", "r²SCAN": 4.71, "HSE06": 4.93, "DD-PBE0": 4.95, "HISS": 5.09, "HSE06, relaxed": 4.92}, {"member": "cell 3, site 128 (In2Zn2)", "r²SCAN": 4.6, "HSE06": 4.75, "DD-PBE0": 4.76, "HISS": 4.87, "HSE06, relaxed": 4.73}, {"member": "cell 3, site 145 (InZn3)", "r²SCAN": 4.37, "HSE06": 4.62, "DD-PBE0": 4.64, "HISS": 4.79, "HSE06, relaxed": 4.58}, {"member": "cell 4, site 113 (Zn4)", "note": "Its own metals are InZn3.", "r²SCAN": 4.79, "HSE06": 5.05, "DD-PBE0": 5.07, "HISS": 5.3}, {"member": "cell 4, site 115 (Zn4)", "r²SCAN": 4.49, "HSE06": 4.86, "DD-PBE0": 4.89, "HISS": 5.03, "HSE06, relaxed": 4.81}, {"member": "cell 5, site 147 (In2Zn2)", "note": "Its own metals are In2Zn.", "r²SCAN": 4.67, "HSE06": 4.72, "DD-PBE0": 4.73, "HISS": 4.77, "HSE06, relaxed": 4.72}, {"member": "cell 5, site 98 (Zn4)", "r²SCAN": 4.62, "HSE06": 4.93, "DD-PBE0": 4.95, "HISS": 5.15, "HSE06, relaxed": 4.91}, {"member": "cell 6, site 120 (Zn4)", "r²SCAN": 4.37, "HSE06": 4.6, "DD-PBE0": 4.61, "HISS": 4.77, "HSE06, relaxed": 4.58}, {"member": "cell 6, site 72 (In2Zn)", "note": "Its own metals are In2Zn2. ", "r²SCAN": 4.43, "HSE06": 4.63, "DD-PBE0": 4.64, "HISS": 4.81, "HSE06, relaxed": 4.61}], "agreement": {"margin": 0.05, "all methods": {"on_each_member's_sign": {"agree": 12, "disagree": 0}, "on_each_pair's_order": {"agree": 37, "disagree": 7, "too_close_to_tell": 22}}, "HSE06 against r²SCAN": {"on_each_member's_sign": {"agree": 12, "disagree": 0}, "on_each_pair's_order": {"agree": 44, "disagree": 4, "too_close_to_tell": 18}, "mean_difference": 0.226, "mean_absolute_difference_as_percent_of_the_mean_size": 5.0, "mean_absolute_difference_in_changes_between_members_as_percent_of_their_mean_size": 67.6}, "DD-PBE0 against r²SCAN": {"on_each_member's_sign": {"agree": 12, "disagree": 0}, "on_each_pair's_order": {"agree": 44, "disagree": 4, "too_close_to_tell": 18}, "mean_difference": 0.242, "mean_absolute_difference_as_percent_of_the_mean_size": 5.3, "mean_absolute_difference_in_changes_between_members_as_percent_of_their_mean_size": 71.9}, "HISS against r²SCAN": {"on_each_member's_sign": {"agree": 12, "disagree": 0}, "on_each_pair's_order": {"agree": 37, "disagree": 7, "too_close_to_tell": 22}, "mean_difference": 0.398, "mean_absolute_difference_as_percent_of_the_mean_size": 8.8, "mean_absolute_difference_in_changes_between_members_as_percent_of_their_mean_size": 104.0}, "HSE06, relaxed against r²SCAN": {"on_each_member's_sign": {"agree": 10, "disagree": 0}, "on_each_pair's_order": {"agree": 27, "disagree": 2, "too_close_to_tell": 16}, "mean_difference": 0.19, "mean_absolute_difference_as_percent_of_the_mean_size": 4.2, "mean_absolute_difference_in_changes_between_members_as_percent_of_their_mean_size": 62.4}}}, {"quantity": "the formation energy at charge −1, in eV", "methods_and_checks": ["Plane-wave PAW DFT in our DFT code, in periodic amorphous cells of about 72 metal atoms that a learned potential quenched and r²SCAN relaxed. r²SCAN found the structures, and the hybrids are single points there. DD-PBE0 has 1/ε∞ of exact exchange, and HISS is a double range-separated hybrid. Each site is an O that was chosen at random, apart from its cell's others. \"HSE06, relaxed\" is no single point, but has each structure converged again in HSE06. At each charge DFT relaxed starting structures about the site. Where a first round of those gave a form of the wanted sort, with an even number of electrons, a learned potential proposed more. The lowest form of that sort was taken, which needn't be the lowest in the cell. Where hops were searched, it then settled, step by step, into any lower minimum that it reaches with its charge kept, either over less than 0.2 eV or, if that minimum is no hop away, by a way no higher than its lowest hop. The film wasn't annealed about it. At −1 it's the ion N³⁻ at the chosen O's site, or within 2.5 Å of it. At 0 that N has one hole, and at +1 it's bonded to a neighbouring O, wherever the two then lie. A lone N with two holes, or one that is bonded to several O, wasn't searched. A single hole counts as trapped if two atoms have at least 0.45 of its spin in r²SCAN, by Hirshfeld's moments. r²SCAN tends to spread a hole, and to distort the film too little about it. It may find none where a hybrid would, and the hybrids' single points may bind one too weakly. That, or a missed form, would make the correlation energy U too low. A formation energy has the Fermi level at the same method's conduction edge, counts N from ½N₂ and O from ½O₂ at rest, and has Kumagai and Oba's correction for a charge's images. A level (q/q′) is the Fermi level at which those charges' lowest forms tie. Unless they say otherwise, levels are counted from the same method's conduction edge in the perfect cell, with its atoms at rest, so a positive one is in the band. The valence edge is that cell's highest filled level, and a level under it means that the holes would rather be in the band. Two charges' forms may lie at different places, and what is calculated from both then includes the energy of that move. A site that has no such form, as one that traps nothing, has no value. At 30 sites of ten such defects in three compositions, r²SCAN's search was repeated with up to twice the starts and other random shakes. Of their 55 forms, 51 kept their energy within 0.05 eV. The other four differed by 0.3 to 0.5 eV (20 to 35% of r²SCAN's mean gap), two each way, so a search can miss a lower form. In cells four times as large, relaxed again in r²SCAN at the lower cutoff and with no new search, 55 formation energies moved by 0.13 eV, and 39 levels by 0.12 (root mean squares; both about 9% of that gap). Those of charged added O, of two holes and of two trapped electrons moved by up to 0.5. At the same structures, 16 r²SCAN levels differed in VASP by 0.04 eV, and 47 formation energies by 0.08 (root mean squares; 3 and 6% of that gap). From each method's conduction edge, 27 two-electron levels of added O, and of N, F or Cl in an O's place, lay on average 0.60 eV higher in r²SCAN than in the RPA with G₀W₀'s edge, and 0.42 higher in HSE06 (20 and 14% of G₀W₀'s gap). DD-PBE0's and HISS's differed from the RPA's by 2 and 4% of it (root mean squares). No energy or level of this defect in an amorphous film was compared with a measurement, so those and their trends with composition are unchecked. In crystals, the enthalpies of making Zn₃N₂, GaN and InN from their metals' oxides and N₂, with O₂ given off, were compared with measured ones, at 298 K and with r²SCAN's harmonic modes. HSE06's were 8% too low (0.39 eV for each N; a root mean square), which misses our bar of 0.2 eV, DD-PBE0's 8%, r²SCAN's 6% and HISS's 3%. HSE06's changes between metals were off by 22% of the measured changes, within our bar of 50%. In crystalline ZnO, the (0/−1) level's depth under the conduction edge was compared with a measured optical threshold. HSE06's was 45% too shallow (0.95 eV), which misses our bar of 0.3 eV, r²SCAN's 72%, DD-PBE0's 30% and HISS's 27%, though a threshold can overstate a level's depth. There HSE06 puts most of the neutral form's hole on N, as is observed. The level's change between oxides is unchecked. HSE06's gap of amorphous InGaZnO₄ is 21% under measured ones, and DD-PBE0's and HISS's are 8 to 9% over."], "members": [{"member": "cell 1, site 131 (InZn3)", "r²SCAN": 4.15, "HSE06": 3.98, "DD-PBE0": 3.68, "HISS": 3.8, "HSE06, relaxed": 3.95}, {"member": "cell 1, site 141 (In2Zn2)", "note": "Its own metals are In2Zn3. Its defect led to a lower form of the cell.", "r²SCAN": 4.11, "HSE06": 3.83, "DD-PBE0": 3.53, "HISS": 3.71, "HSE06, relaxed": 3.8}, {"member": "cell 2, site 143 (InZn3)", "note": "One of its forms is shallow in r²SCAN.", "r²SCAN": 4.28, "HSE06": 4.07, "DD-PBE0": 3.77, "HISS": 3.9, "HSE06, relaxed": 4.04}, {"member": "cell 2, site 94 (Zn4)", "note": "One of its forms is shallow in r²SCAN.", "r²SCAN": 4.61, "HSE06": 4.46, "DD-PBE0": 4.17, "HISS": 4.34, "HSE06, relaxed": 4.44}, {"member": "cell 3, site 128 (In2Zn2)", "r²SCAN": 4.22, "HSE06": 3.99, "DD-PBE0": 3.69, "HISS": 3.79, "HSE06, relaxed": 3.96}, {"member": "cell 3, site 145 (InZn3)", "r²SCAN": 4.0, "HSE06": 3.8, "DD-PBE0": 3.5, "HISS": 3.64, "HSE06, relaxed": 3.78}, {"member": "cell 4, site 113 (Zn4)", "note": "Its own metals are InZn4. One of its forms is shallow in r²SCAN.", "r²SCAN": 4.59, "HSE06": 4.45, "DD-PBE0": 4.16, "HISS": 4.43, "HSE06, relaxed": 4.41}, {"member": "cell 4, site 115 (Zn4)", "r²SCAN": 4.21, "HSE06": 4.03, "DD-PBE0": 3.72, "HISS": 3.76, "HSE06, relaxed": 3.99}, {"member": "cell 5, site 147 (In2Zn2)", "r²SCAN": 4.45, "HSE06": 4.23, "DD-PBE0": 3.93, "HISS": 4.04, "HSE06, relaxed": 4.2}, {"member": "cell 5, site 98 (Zn4)", "r²SCAN": 4.28, "HSE06": 4.11, "DD-PBE0": 3.8, "HISS": 3.87, "HSE06, relaxed": 4.07}, {"member": "cell 6, site 120 (Zn4)", "note": "Its own metals are Zn5.", "r²SCAN": 4.12, "HSE06": 3.89, "DD-PBE0": 3.59, "HISS": 3.76, "HSE06, relaxed": 3.87}, {"member": "cell 6, site 72 (In2Zn)", "note": "Its own metals are In3Zn2. ", "r²SCAN": 4.11, "HSE06": 3.9, "DD-PBE0": 3.6, "HISS": 3.72, "HSE06, relaxed": 3.88}], "agreement": {"margin": 0.05, "all methods": {"on_each_member's_sign": {"agree": 12, "disagree": 0}, "on_each_pair's_order": {"agree": 49, "disagree": 0, "too_close_to_tell": 17}}, "HSE06 against r²SCAN": {"on_each_member's_sign": {"agree": 12, "disagree": 0}, "on_each_pair's_order": {"agree": 53, "disagree": 0, "too_close_to_tell": 13}, "mean_difference": -0.199, "mean_absolute_difference_as_percent_of_the_mean_size": 4.7, "mean_absolute_difference_in_changes_between_members_as_percent_of_their_mean_size": 20.7}, "DD-PBE0 against r²SCAN": {"on_each_member's_sign": {"agree": 12, "disagree": 0}, "on_each_pair's_order": {"agree": 53, "disagree": 0, "too_close_to_tell": 13}, "mean_difference": -0.499, "mean_absolute_difference_as_percent_of_the_mean_size": 11.7, "mean_absolute_difference_in_changes_between_members_as_percent_of_their_mean_size": 21.6}, "HISS against r²SCAN": {"on_each_member's_sign": {"agree": 12, "disagree": 0}, "on_each_pair's_order": {"agree": 51, "disagree": 0, "too_close_to_tell": 15}, "mean_difference": -0.364, "mean_absolute_difference_as_percent_of_the_mean_size": 8.5, "mean_absolute_difference_in_changes_between_members_as_percent_of_their_mean_size": 37.2}, "HSE06, relaxed against r²SCAN": {"on_each_member's_sign": {"agree": 12, "disagree": 0}, "on_each_pair's_order": {"agree": 53, "disagree": 0, "too_close_to_tell": 13}, "mean_difference": -0.228, "mean_absolute_difference_as_percent_of_the_mean_size": 5.4, "mean_absolute_difference_in_changes_between_members_as_percent_of_their_mean_size": 19.7}}}, {"quantity": "the energy of filling the same site's vacancy from ½N₂, from charge 0 to −1, with electrons at the conduction edge, in eV", "methods_and_checks": ["Plane-wave PAW DFT in our DFT code, in periodic amorphous cells of about 72 metal atoms that a learned potential quenched and r²SCAN relaxed. r²SCAN found the structures, and the hybrids are single points there. DD-PBE0 has 1/ε∞ of exact exchange, and HISS is a double range-separated hybrid. Each site is an O that was chosen at random, apart from its cell's others. \"HSE06, relaxed\" is no single point, but has each structure converged again in HSE06. At each charge DFT relaxed starting structures about the site. Where a first round of those gave a form of the wanted sort, with an even number of electrons, a learned potential proposed more. The lowest form of that sort was taken, which needn't be the lowest in the cell. Where hops were searched, it then settled, step by step, into any lower minimum that it reaches with its charge kept, either over less than 0.2 eV or, if that minimum is no hop away, by a way no higher than its lowest hop. The film wasn't annealed about it. At −1 it's the ion N³⁻ at the chosen O's site, or within 2.5 Å of it. At 0 that N has one hole, and at +1 it's bonded to a neighbouring O, wherever the two then lie. A lone N with two holes, or one that is bonded to several O, wasn't searched. A single hole counts as trapped if two atoms have at least 0.45 of its spin in r²SCAN, by Hirshfeld's moments. r²SCAN tends to spread a hole, and to distort the film too little about it. It may find none where a hybrid would, and the hybrids' single points may bind one too weakly. That, or a missed form, would make the correlation energy U too low. A formation energy has the Fermi level at the same method's conduction edge, counts N from ½N₂ and O from ½O₂ at rest, and has Kumagai and Oba's correction for a charge's images. A level (q/q′) is the Fermi level at which those charges' lowest forms tie. Unless they say otherwise, levels are counted from the same method's conduction edge in the perfect cell, with its atoms at rest, so a positive one is in the band. The valence edge is that cell's highest filled level, and a level under it means that the holes would rather be in the band. Two charges' forms may lie at different places, and what is calculated from both then includes the energy of that move. A site that has no such form, as one that traps nothing, has no value. At 30 sites of ten such defects in three compositions, r²SCAN's search was repeated with up to twice the starts and other random shakes. Of their 55 forms, 51 kept their energy within 0.05 eV. The other four differed by 0.3 to 0.5 eV (20 to 35% of r²SCAN's mean gap), two each way, so a search can miss a lower form. In cells four times as large, relaxed again in r²SCAN at the lower cutoff and with no new search, 55 formation energies moved by 0.13 eV, and 39 levels by 0.12 (root mean squares; both about 9% of that gap). Those of charged added O, of two holes and of two trapped electrons moved by up to 0.5. At the same structures, 16 r²SCAN levels differed in VASP by 0.04 eV, and 47 formation energies by 0.08 (root mean squares; 3 and 6% of that gap). From each method's conduction edge, 27 two-electron levels of added O, and of N, F or Cl in an O's place, lay on average 0.60 eV higher in r²SCAN than in the RPA with G₀W₀'s edge, and 0.42 higher in HSE06 (20 and 14% of G₀W₀'s gap). DD-PBE0's and HISS's differed from the RPA's by 2 and 4% of it (root mean squares). No energy or level of this defect in an amorphous film was compared with a measurement, so those and their trends with composition are unchecked. In crystals, the enthalpies of making Zn₃N₂, GaN and InN from their metals' oxides and N₂, with O₂ given off, were compared with measured ones, at 298 K and with r²SCAN's harmonic modes. HSE06's were 8% too low (0.39 eV for each N; a root mean square), which misses our bar of 0.2 eV, DD-PBE0's 8%, r²SCAN's 6% and HISS's 3%. HSE06's changes between metals were off by 22% of the measured changes, within our bar of 50%. In crystalline ZnO, the (0/−1) level's depth under the conduction edge was compared with a measured optical threshold. HSE06's was 45% too shallow (0.95 eV), which misses our bar of 0.3 eV, r²SCAN's 72%, DD-PBE0's 30% and HISS's 27%, though a threshold can overstate a level's depth. There HSE06 puts most of the neutral form's hole on N, as is observed. The level's change between oxides is unchecked. HSE06's gap of amorphous InGaZnO₄ is 21% under measured ones, and DD-PBE0's and HISS's are 8 to 9% over."], "members": [{"member": "cell 2, site 143 (InZn3)", "r²SCAN": 0.5, "HSE06": 0.52, "DD-PBE0": 0.2, "HISS": -0.07, "HSE06, relaxed": 0.5}, {"member": "cell 2, site 94 (Zn4)", "r²SCAN": 0.88, "HSE06": 0.93, "DD-PBE0": 0.6, "HISS": 0.34, "HSE06, relaxed": 0.91}, {"member": "cell 3, site 128 (In2Zn2)", "note": "The bare vacancy is shallow in r²SCAN.", "r²SCAN": 0.31, "HSE06": 0.37, "DD-PBE0": 0.05, "HISS": -0.23, "HSE06, relaxed": 0.35}, {"member": "cell 3, site 145 (InZn3)", "r²SCAN": 0.11, "HSE06": 0.08, "DD-PBE0": -0.24, "HISS": -0.52, "HSE06, relaxed": 0.06}, {"member": "cell 4, site 113 (Zn4)", "note": "The bare vacancy is shallow in r²SCAN.", "r²SCAN": 1.23, "HSE06": 1.26, "DD-PBE0": 0.95, "HISS": 0.79, "HSE06, relaxed": 1.23}, {"member": "cell 4, site 115 (Zn4)", "r²SCAN": 0.43, "HSE06": 0.39, "DD-PBE0": 0.06, "HISS": -0.36, "HSE06, relaxed": 0.37}, {"member": "cell 5, site 147 (In2Zn2)", "r²SCAN": 1.06, "HSE06": 1.15, "DD-PBE0": 0.83, "HISS": 0.66, "HSE06, relaxed": 1.12}, {"member": "cell 5, site 98 (Zn4)", "r²SCAN": 0.57, "HSE06": 0.55, "DD-PBE0": 0.23, "HISS": -0.17, "HSE06, relaxed": 0.52}, {"member": "cell 6, site 120 (Zn4)", "note": "The bare vacancy is shallow in r²SCAN.", "r²SCAN": 0.58, "HSE06": 0.51, "DD-PBE0": 0.2, "HISS": -0.05, "HSE06, relaxed": 0.51}], "agreement": {"margin": 0.05, "all methods": {"on_each_member's_sign": {"agree": 3, "disagree": 5, "too_close_to_tell": 1}, "on_each_pair's_order": {"agree": 32, "disagree": 2, "too_close_to_tell": 2}}, "HSE06 against r²SCAN": {"on_each_member's_sign": {"agree": 9, "disagree": 0}, "on_each_pair's_order": {"agree": 32, "disagree": 0, "too_close_to_tell": 4}, "mean_difference": 0.01, "mean_absolute_difference_as_percent_of_the_mean_size": 7.2, "mean_absolute_difference_in_changes_between_members_as_percent_of_their_mean_size": 14.9}, "DD-PBE0 against r²SCAN": {"on_each_member's_sign": {"agree": 7, "disagree": 1, "too_close_to_tell": 1}, "on_each_pair's_order": {"agree": 32, "disagree": 0, "too_close_to_tell": 4}, "mean_difference": -0.31, "mean_absolute_difference_as_percent_of_the_mean_size": 49.2, "mean_absolute_difference_in_changes_between_members_as_percent_of_their_mean_size": 14.7}, "HISS against r²SCAN": {"on_each_member's_sign": {"agree": 3, "disagree": 5, "too_close_to_tell": 1}, "on_each_pair's_order": {"agree": 32, "disagree": 2, "too_close_to_tell": 2}, "mean_difference": -0.587, "mean_absolute_difference_as_percent_of_the_mean_size": 93.1, "mean_absolute_difference_in_changes_between_members_as_percent_of_their_mean_size": 35.4}, "HSE06, relaxed against r²SCAN": {"on_each_member's_sign": {"agree": 9, "disagree": 0}, "on_each_pair's_order": {"agree": 32, "disagree": 0, "too_close_to_tell": 4}, "mean_difference": -0.0111, "mean_absolute_difference_as_percent_of_the_mean_size": 6.3, "mean_absolute_difference_in_changes_between_members_as_percent_of_their_mean_size": 13.4}}}, {"quantity": "the energy of filling the same site's vacancy from ½N₂, from charge +2 to −1, with electrons at the conduction edge, in eV", "methods_and_checks": ["Plane-wave PAW DFT in our DFT code, in periodic amorphous cells of about 72 metal atoms that a learned potential quenched and r²SCAN relaxed. r²SCAN found the structures, and the hybrids are single points there. DD-PBE0 has 1/ε∞ of exact exchange, and HISS is a double range-separated hybrid. Each site is an O that was chosen at random, apart from its cell's others. \"HSE06, relaxed\" is no single point, but has each structure converged again in HSE06. At each charge DFT relaxed starting structures about the site. Where a first round of those gave a form of the wanted sort, with an even number of electrons, a learned potential proposed more. The lowest form of that sort was taken, which needn't be the lowest in the cell. Where hops were searched, it then settled, step by step, into any lower minimum that it reaches with its charge kept, either over less than 0.2 eV or, if that minimum is no hop away, by a way no higher than its lowest hop. The film wasn't annealed about it. At −1 it's the ion N³⁻ at the chosen O's site, or within 2.5 Å of it. At 0 that N has one hole, and at +1 it's bonded to a neighbouring O, wherever the two then lie. A lone N with two holes, or one that is bonded to several O, wasn't searched. A single hole counts as trapped if two atoms have at least 0.45 of its spin in r²SCAN, by Hirshfeld's moments. r²SCAN tends to spread a hole, and to distort the film too little about it. It may find none where a hybrid would, and the hybrids' single points may bind one too weakly. That, or a missed form, would make the correlation energy U too low. A formation energy has the Fermi level at the same method's conduction edge, counts N from ½N₂ and O from ½O₂ at rest, and has Kumagai and Oba's correction for a charge's images. A level (q/q′) is the Fermi level at which those charges' lowest forms tie. Unless they say otherwise, levels are counted from the same method's conduction edge in the perfect cell, with its atoms at rest, so a positive one is in the band. The valence edge is that cell's highest filled level, and a level under it means that the holes would rather be in the band. Two charges' forms may lie at different places, and what is calculated from both then includes the energy of that move. A site that has no such form, as one that traps nothing, has no value. At 30 sites of ten such defects in three compositions, r²SCAN's search was repeated with up to twice the starts and other random shakes. Of their 55 forms, 51 kept their energy within 0.05 eV. The other four differed by 0.3 to 0.5 eV (20 to 35% of r²SCAN's mean gap), two each way, so a search can miss a lower form. In cells four times as large, relaxed again in r²SCAN at the lower cutoff and with no new search, 55 formation energies moved by 0.13 eV, and 39 levels by 0.12 (root mean squares; both about 9% of that gap). Those of charged added O, of two holes and of two trapped electrons moved by up to 0.5. At the same structures, 16 r²SCAN levels differed in VASP by 0.04 eV, and 47 formation energies by 0.08 (root mean squares; 3 and 6% of that gap). From each method's conduction edge, 27 two-electron levels of added O, and of N, F or Cl in an O's place, lay on average 0.60 eV higher in r²SCAN than in the RPA with G₀W₀'s edge, and 0.42 higher in HSE06 (20 and 14% of G₀W₀'s gap). DD-PBE0's and HISS's differed from the RPA's by 2 and 4% of it (root mean squares). No energy or level of this defect in an amorphous film was compared with a measurement, so those and their trends with composition are unchecked. In crystals, the enthalpies of making Zn₃N₂, GaN and InN from their metals' oxides and N₂, with O₂ given off, were compared with measured ones, at 298 K and with r²SCAN's harmonic modes. HSE06's were 8% too low (0.39 eV for each N; a root mean square), which misses our bar of 0.2 eV, DD-PBE0's 8%, r²SCAN's 6% and HISS's 3%. HSE06's changes between metals were off by 22% of the measured changes, within our bar of 50%. In crystalline ZnO, the (0/−1) level's depth under the conduction edge was compared with a measured optical threshold. HSE06's was 45% too shallow (0.95 eV), which misses our bar of 0.3 eV, r²SCAN's 72%, DD-PBE0's 30% and HISS's 27%, though a threshold can overstate a level's depth. There HSE06 puts most of the neutral form's hole on N, as is observed. The level's change between oxides is unchecked. HSE06's gap of amorphous InGaZnO₄ is 21% under measured ones, and DD-PBE0's and HISS's are 8 to 9% over."], "members": [{"member": "cell 2, site 143 (InZn3)", "r²SCAN": 0.78, "HSE06": 0.33, "DD-PBE0": -0.62, "HISS": -0.8, "HSE06, relaxed": 0.28}, {"member": "cell 2, site 94 (Zn4)", "r²SCAN": 2.11, "HSE06": 1.8, "DD-PBE0": 0.86, "HISS": 0.75, "HSE06, relaxed": 1.75}, {"member": "cell 3, site 128 (In2Zn2)", "r²SCAN": 0.72, "HSE06": 0.27, "DD-PBE0": -0.68, "HISS": -0.94, "HSE06, relaxed": 0.22}, {"member": "cell 3, site 145 (InZn3)", "r²SCAN": 0.68, "HSE06": 0.26, "DD-PBE0": -0.68, "HISS": -0.85, "HSE06, relaxed": 0.22}, {"member": "cell 4, site 113 (Zn4)", "r²SCAN": 2.32, "HSE06": 2.03, "DD-PBE0": 1.09, "HISS": 1.18, "HSE06, relaxed": 1.91}, {"member": "cell 4, site 115 (Zn4)", "r²SCAN": 1.52, "HSE06": 1.08, "DD-PBE0": 0.14, "HISS": -0.14, "HSE06, relaxed": 1.0}, {"member": "cell 5, site 147 (In2Zn2)", "r²SCAN": 1.93, "HSE06": 1.54, "DD-PBE0": 0.59, "HISS": 0.31, "HSE06, relaxed": 1.48}, {"member": "cell 5, site 98 (Zn4)", "r²SCAN": 0.74, "HSE06": 0.23, "DD-PBE0": -0.73, "HISS": -1.14, "HSE06, relaxed": 0.15}, {"member": "cell 6, site 120 (Zn4)", "r²SCAN": 1.5, "HSE06": 1.11, "DD-PBE0": 0.16, "HISS": -0.02, "HSE06, relaxed": 1.09}], "agreement": {"margin": 0.05, "all methods": {"on_each_member's_sign": {"agree": 3, "disagree": 5, "too_close_to_tell": 1}, "on_each_pair's_order": {"agree": 30, "disagree": 1, "too_close_to_tell": 5}}, "HSE06 against r²SCAN": {"on_each_member's_sign": {"agree": 9, "disagree": 0}, "on_each_pair's_order": {"agree": 31, "disagree": 0, "too_close_to_tell": 5}, "mean_difference": -0.406, "mean_absolute_difference_as_percent_of_the_mean_size": 29.7, "mean_absolute_difference_in_changes_between_members_as_percent_of_their_mean_size": 10.6}, "DD-PBE0 against r²SCAN": {"on_each_member's_sign": {"agree": 5, "disagree": 4}, "on_each_pair's_order": {"agree": 31, "disagree": 0, "too_close_to_tell": 5}, "mean_difference": -1.35, "mean_absolute_difference_as_percent_of_the_mean_size": 98.9, "mean_absolute_difference_in_changes_between_members_as_percent_of_their_mean_size": 11.3}, "HISS against r²SCAN": {"on_each_member's_sign": {"agree": 3, "disagree": 5, "too_close_to_tell": 1}, "on_each_pair's_order": {"agree": 30, "disagree": 1, "too_close_to_tell": 5}, "mean_difference": -1.55, "mean_absolute_difference_as_percent_of_the_mean_size": 113.4, "mean_absolute_difference_in_changes_between_members_as_percent_of_their_mean_size": 30.5}, "HSE06, relaxed against r²SCAN": {"on_each_member's_sign": {"agree": 9, "disagree": 0}, "on_each_pair's_order": {"agree": 31, "disagree": 1, "too_close_to_tell": 4}, "mean_difference": -0.467, "mean_absolute_difference_as_percent_of_the_mean_size": 34.1, "mean_absolute_difference_in_changes_between_members_as_percent_of_their_mean_size": 10.7}}}]}